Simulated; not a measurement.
{"series": "N on the O site in a stack of amorphous Al₂O₃ on amorphous InGaZnO₄, by its depth at interface 2, amorphous InGaZnO₄ over amorphous Al₂O₃", "what_changes": "its depth, and with it the local bonds and strain, and the potential of any built-in field, which in a glass is an accident of this small cell", "about": "These values are gathered from the members' own records, and the series may have further members that aren't given here. A pair of members is compared in the methods that have both. The methods disagree on it if two put it in opposite orders, each by more than any stated margin, and it's otherwise too close to tell if one is within that margin. Signs are counted likewise. A percentage is null where the mean size is within the margin. Agreement between methods doesn't show that they're right.", "quantities": [{"quantity": "the level +5/+4, in eV over the valence edge of amorphous InGaZnO₄", "methods_and_checks": ["Plane-wave PAW DFT, with waves that fade out about a cutoff of 510 eV and end at 561, the one k-point (¼, ¼, ¼) and 0.01 eV of Gaussian smearing. The meta-GGA r²SCAN and the screened hybrid HSE06 each relaxed all the atoms, at a fixed lattice. Each cell is a periodic stack of 200 to 350 atoms or so, and a charge's images are corrected for in a model of layered dielectrics. Each charge has the lowest form that a search found near that site with the charge kept at the defect. Where a level lies outside the stack's gap, one of its charges is only metastable, and may lie several eV over a form that gives its carrier to the bands. A layer's band edges are calculated apart, in the same functional on a k-mesh, and lined up by the potential at its inner atoms. They are the bulk material's, and lack a thin layer's confinement, though a monolayer's are those of the lone sheet. A crystal's have r²SCAN's shift from spin–orbit coupling, which nothing else has, and a glass's lie in the tails of its bands. Against 10 measured levels of dangling bonds at Si and SiC under SiO₂, HSE06 was 0.58 eV off on average (28% of the gap). That failed our check, as it did no better between like cases than predicting no change. On Si its +1/0 levels were on average 0.31 eV too low (28%), and its 0/−1 levels 0.13 eV too high (12%). On SiC those of a C adatom over a second-layer C, which may not be the measured centre, were 2.01 eV too high (62%). Against 46 measured levels of main-group defects in bulk crystals, placed in the middle of such stacks' channels, HSE06 gave a value for 43, and was 0.13 eV off on average (7% of the gap). That missed our marks, but beat predicting no change between like cases. Against 24 measured levels of transition metals placed likewise, HSE06 was 0.18 eV off on average (13% of the gap). That passed our check. Against 9 measured levels in insulators, which are less surely assigned, HSE06 gave a value for 7, and was 0.54 eV off on average (8% of the insulator's calculated gap), mostly too low. That missed our marks, but beat predicting no change between like cases. Against 36 measured valence offsets at insulators, HSE06 was 0.73 eV off on average (36% of their size), mostly too low. That missed our marks, but beat predicting no change between like cases. HSE06's isotropic hyperfine couplings were a median of 22% from 9 measured ones. That missed our marks, but beat predicting no change between like cases."], "members": [{"member": "5.2 Å into the amorphous Al₂O₃ from interface 2, amorphous InGaZnO₄ over amorphous Al₂O₃ (at O234, which was bonded to three Al)", "note": "In r²SCAN charge +4 lies 0.19 eV lower, by its relaxation alone, once the defect has moved to a site nearby, which isn't counted here. In HSE06 these atoms have left their sites in the clean stack, by up to 2.0 Å: in charge +5, O233; in charge +4, N271, O233, O236 and O270; in charge +3, N271; in charge +2 and +1, O236. The energies and levels of such a charge include that rearrangement. In HSE06's charge +5, +4 and +3 the stack has rebonded well beyond the defect, and an atom over 5 Å away has moved by over 1 Å. Its energy and levels include that rearrangement. In HSE06's charge +5, +4, +3, +2 and +1 the atoms that have moved or rebonded reach nearly or right across the cell, so that form may need its own periodic images. In HSE06 the far atoms' potential fits the model of charge +5 and +4 poorly, so its correction is less sure.", "r²SCAN": 0.09}, {"member": "2.9 Å into the amorphous Al₂O₃ from interface 2, amorphous InGaZnO₄ over amorphous Al₂O₃ (at O124, which was bonded to three Al)", "note": "In HSE06 these atoms have left their sites in the clean stack, by up to 2.7 Å: in charge +5 and +4, N271, Zn46 and O252; in charge +3 and +2, N271 and Zn46. The energies and levels of such a charge include that rearrangement. In HSE06's charge +4 the stack has rebonded well beyond the defect, and an atom over 5 Å away has moved by over 1 Å. Its energy and levels include that rearrangement. In HSE06's charge +5, +4, +3 and +2 the atoms that have moved or rebonded reach nearly or right across the cell, so that form may need its own periodic images. In HSE06 the far atoms' potential fits the model of charge +5, +4 and +2 poorly, so its correction is less sure.", "HSE06": 0.84, "HISS": 1.17, "TASK": 0.18, "r²SCAN": 0.01}, {"member": "2.6 Å into the amorphous Al₂O₃ from interface 2, amorphous InGaZnO₄ over amorphous Al₂O₃ (at O73, which was bonded to two Al)", "note": "In HSE06 these atoms have left their sites in the clean stack, by up to 1.7 Å: in charge +5, Zn46, O135 and Al160; in charge +4, Zn46 and Al160. The energies and levels of such a charge include that rearrangement. In HSE06's charge +5 and +4 the stack has rebonded well beyond the defect, and an atom over 5 Å away has moved by over 1 Å. Its energy and levels include that rearrangement. In a cell of twice the area, charge +3 and +2 relaxed to other bonds, which is part of its change there. In HSE06's charge +4 the atoms that have moved or rebonded reach nearly or right across the cell, so that form may need its own periodic images. A cell of twice the area gave no check of it. In HSE06 the far atoms' potential fits the model of charge +5 and +4 poorly, so its correction is less sure.", "HISS": 1.43, "TASK": 0.05}, {"member": "1.4 Å into the amorphous Al₂O₃ from interface 2, amorphous InGaZnO₄ over amorphous Al₂O₃ (at O194, which was bonded to three Al)", "note": "In HSE06 these atoms have left their sites in the clean stack, by up to 2.5 Å: in charge +5 and +4, N271, Zn46 and Al181; in charge +3, N271. The energies and levels of such a charge include that rearrangement. In HSE06's charge +5 and +3 the stack has rebonded well beyond the defect, and an atom over 5 Å away has moved by over 1 Å. Its energy and levels include that rearrangement. In HSE06's charge +5, +4, +3 and +2 the atoms that have moved or rebonded reach nearly or right across the cell, so that form may need its own periodic images. In HSE06 the far atoms' potential fits the model of charge +5 and +4 poorly, so its correction is less sure.", "HSE06": 1.19, "HISS": 1.61, "TASK": 0.33}, {"member": "0.4 Å into the amorphous Al₂O₃ from interface 2, amorphous InGaZnO₄ over amorphous Al₂O₃ (at O214, which was bonded to two Al and two In)", "note": "In HSE06 these atoms have left their sites in the clean stack, by up to 1.6 Å: in charge +5, +4 and +3, O93 and Al177; in charge +2, O93; in charge +1, Al148. The energies and levels of such a charge include that rearrangement. In charge +3 the atoms ended in different forms in HSE06 and r²SCAN, so part of their difference is one of structure. A cell of twice the area moves HSE06's energy of charge +3 by -0.24 eV, so the values aren't converged to better than that. In a cell of twice the area, charge +3 relaxed to other bonds, which is part of its change there.", "r²SCAN": 0.01}, {"member": "0.6 Å into the amorphous InGaZnO₄ from interface 2, amorphous InGaZnO₄ over amorphous Al₂O₃ (at O135, which was bonded to one Al, one Ga and one In)", "note": "In HSE06 these two charges are never the lowest together. In HSE06 these atoms have left their sites in the clean stack, by up to 2.4 Å: in charge +5 and +4, N271 and O236; in charge +3 and +2, N271. The energies and levels of such a charge include that rearrangement. In HSE06's charge +5 and +4 the stack has rebonded well beyond the defect, and an atom over 5 Å away has moved by over 1 Å. Its energy and levels include that rearrangement. In a cell of twice the area, charge +1 relaxed to other bonds, which is part of its change there. In HSE06's charge +5, +4, +3 and +2 the atoms that have moved or rebonded reach nearly or right across the cell, so that form may need its own periodic images. In HSE06 the far atoms' potential fits the model of charge +5 and +4 poorly, so its correction is less sure.", "HISS": 1.77, "TASK": 0.98, "r²SCAN": 0.56}, {"member": "1.8 Å into the amorphous InGaZnO₄ from interface 2, amorphous InGaZnO₄ over amorphous Al₂O₃ (at O109, which was bonded to two In and two Zn)", "note": "In HSE06 these atoms have left their sites in the clean stack, by up to 2.6 Å: in charge +5, +4 and +3, In35, O224 and O258; in charge +2, In35. The energies and levels of such a charge include that rearrangement. In charge +4 the atoms ended in different forms in HSE06 and r²SCAN, so part of their difference is one of structure. In HSE06's charge +5, +4 and +3 the stack has rebonded well beyond the defect, and an atom over 5 Å away has moved by over 1 Å. Its energy and levels include that rearrangement. In a cell of twice the area, charge +2 relaxed to other bonds, which is part of its change there. In HSE06's charge +5, +4 and +3 the atoms that have moved or rebonded reach nearly or right across the cell, so that form may need its own periodic images. A cell of twice the area gave no check of it. In HSE06 the far atoms' potential fits the model of charge +5 and +3 poorly, so its correction is less sure.", "HSE06": 0.92, "HISS": 1.18, "TASK": 0.21, "r²SCAN": 0.52}, {"member": "2.7 Å into the amorphous InGaZnO₄ from interface 2, amorphous InGaZnO₄ over amorphous Al₂O₃ (at O76, which was bonded to two In, one Ga and one Zn)", "note": "In HSE06 these atoms have left their sites in the clean stack, by up to 2.6 Å: in charge +5, +4 and +3, In24, Zn45, Zn48, O93 and O128; in charge +2, Zn45, Zn48, O93 and O128; in charge +1, O93 and O128; in charge −1, O93. The energies and levels of such a charge include that rearrangement. In charge +3 the atoms ended in different forms in HSE06 and r²SCAN, so part of their difference is one of structure. In HSE06's charge +5, +4, +3, +2 and +1 the stack has rebonded well beyond the defect, and an atom over 5 Å away has moved by over 1 Å. Its energy and levels include that rearrangement. A cell of twice the area moves HSE06's energy of charge +2 by +0.26 eV, so the values aren't converged to better than that. In HSE06's charge +5, +4 and +3 the atoms that have moved or rebonded reach nearly or right across the cell, so that form may need its own periodic images. In HSE06 the far atoms' potential fits the model of charge +5, +4 and +3 poorly, so its correction is less sure. ", "HSE06": 0.84, "HISS": 1.14, "TASK": 0.16, "r²SCAN": -0.05}, {"member": "3.9 Å into the amorphous InGaZnO₄ from interface 2, amorphous InGaZnO₄ over amorphous Al₂O₃ (at O238, which was bonded to three Ga and one Zn)", "note": "In HSE06 these atoms have left their sites in the clean stack, by up to 3.1 Å: in charge +5, +4 and +3, N271, Zn58 and O243; in charge +2, Zn58, O65, O131 and O243; in charge +1, Zn58 and O243. The energies and levels of such a charge include that rearrangement. In charge +4 the atoms ended in different forms in HSE06 and r²SCAN, so part of their difference is one of structure. In HSE06's charge +5 and +4 the stack has rebonded well beyond the defect, and an atom over 5 Å away has moved by over 1 Å. Its energy and levels include that rearrangement. In HSE06's charge +5, +4, +3, +2 and +1 the atoms that have moved or rebonded reach nearly or right across the cell, so that form may need its own periodic images. In HSE06 the far atoms' potential fits the model of charge +5, +4 and +3 poorly, so its correction is less sure.", "HSE06": 1.53, "HISS": 1.92, "r²SCAN": 0.62}, {"member": "6.6 Å into the amorphous InGaZnO₄ from interface 2, amorphous InGaZnO₄ over amorphous Al₂O₃ (at O95, which was bonded to two Ga, one In and one Zn)", "note": "In HSE06 these two charges are never the lowest together. In HSE06 charge +2 lies 0.36 eV lower, by its relaxation alone, once the defect has moved to a site nearby, which isn't counted here. In HSE06 these atoms have left their sites in the clean stack, by up to 2.7 Å: in charge +5 and +4, N271, Zn60, O75, O140 and O243; in charge +3, N271 and O140; in charge +2, N271; in charge +1, N271 and Zn60; in charge −1, Zn60. The energies and levels of such a charge include that rearrangement. In charge +5 and +1 the atoms ended in different forms in HSE06 and r²SCAN, so part of their difference is one of structure. In HSE06's charge +5, +4 and −1 the stack has rebonded well beyond the defect, and an atom over 5 Å away has moved by over 1 Å. Its energy and levels include that rearrangement. A cell of twice the area moves HSE06's energy of charge +3 by -0.51 eV, so the values aren't converged to better than that. In a cell of twice the area, charge +3 relaxed to other bonds, which is part of its change there. In HSE06's charge +5 and +4 the atoms that have moved or rebonded reach nearly or right across the cell, so that form may need its own periodic images. In HSE06 the far atoms' potential fits the model of charge +5, +4 and +3 poorly, so its correction is less sure.", "HSE06": 2.04, "HISS": 2.65, "TASK": 1.02, "r²SCAN": 0.72}]}, {"quantity": "the level +4/+3, in eV over the valence edge of amorphous InGaZnO₄", "methods_and_checks": ["Plane-wave PAW DFT, with waves that fade out about a cutoff of 510 eV and end at 561, the one k-point (¼, ¼, ¼) and 0.01 eV of Gaussian smearing. The meta-GGA r²SCAN and the screened hybrid HSE06 each relaxed all the atoms, at a fixed lattice. Each cell is a periodic stack of 200 to 350 atoms or so, and a charge's images are corrected for in a model of layered dielectrics. Each charge has the lowest form that a search found near that site with the charge kept at the defect. Where a level lies outside the stack's gap, one of its charges is only metastable, and may lie several eV over a form that gives its carrier to the bands. A layer's band edges are calculated apart, in the same functional on a k-mesh, and lined up by the potential at its inner atoms. They are the bulk material's, and lack a thin layer's confinement, though a monolayer's are those of the lone sheet. A crystal's have r²SCAN's shift from spin–orbit coupling, which nothing else has, and a glass's lie in the tails of its bands. Against 10 measured levels of dangling bonds at Si and SiC under SiO₂, HSE06 was 0.58 eV off on average (28% of the gap). That failed our check, as it did no better between like cases than predicting no change. On Si its +1/0 levels were on average 0.31 eV too low (28%), and its 0/−1 levels 0.13 eV too high (12%). On SiC those of a C adatom over a second-layer C, which may not be the measured centre, were 2.01 eV too high (62%). Against 46 measured levels of main-group defects in bulk crystals, placed in the middle of such stacks' channels, HSE06 gave a value for 43, and was 0.13 eV off on average (7% of the gap). That missed our marks, but beat predicting no change between like cases. Against 24 measured levels of transition metals placed likewise, HSE06 was 0.18 eV off on average (13% of the gap). That passed our check. Against 9 measured levels in insulators, which are less surely assigned, HSE06 gave a value for 7, and was 0.54 eV off on average (8% of the insulator's calculated gap), mostly too low. That missed our marks, but beat predicting no change between like cases. Against 36 measured valence offsets at insulators, HSE06 was 0.73 eV off on average (36% of their size), mostly too low. That missed our marks, but beat predicting no change between like cases. HSE06's isotropic hyperfine couplings were a median of 22% from 9 measured ones. That missed our marks, but beat predicting no change between like cases."], "members": [{"member": "5.2 Å into the amorphous Al₂O₃ from interface 2, amorphous InGaZnO₄ over amorphous Al₂O₃ (at O234, which was bonded to three Al)", "note": "In HSE06 these two charges are never the lowest together. In r²SCAN charge +4 lies 0.19 eV lower, by its relaxation alone, once the defect has moved to a site nearby, which isn't counted here. In HSE06 these atoms have left their sites in the clean stack, by up to 2.0 Å: in charge +5, O233; in charge +4, N271, O233, O236 and O270; in charge +3, N271; in charge +2 and +1, O236. The energies and levels of such a charge include that rearrangement. In HSE06's charge +5, +4 and +3 the stack has rebonded well beyond the defect, and an atom over 5 Å away has moved by over 1 Å. Its energy and levels include that rearrangement. In HSE06's charge +5, +4, +3, +2 and +1 the atoms that have moved or rebonded reach nearly or right across the cell, so that form may need its own periodic images. In HSE06 the far atoms' potential fits the model of charge +5 and +4 poorly, so its correction is less sure.", "HSE06": 2.3, "HISS": 2.78, "TASK": 2.01, "r²SCAN": 1.56}, {"member": "2.9 Å into the amorphous Al₂O₃ from interface 2, amorphous InGaZnO₄ over amorphous Al₂O₃ (at O124, which was bonded to three Al)", "note": "In HSE06 these two charges are never the lowest together. In HSE06 these atoms have left their sites in the clean stack, by up to 2.7 Å: in charge +5 and +4, N271, Zn46 and O252; in charge +3 and +2, N271 and Zn46. The energies and levels of such a charge include that rearrangement. In HSE06's charge +4 the stack has rebonded well beyond the defect, and an atom over 5 Å away has moved by over 1 Å. Its energy and levels include that rearrangement. In HSE06's charge +5, +4, +3 and +2 the atoms that have moved or rebonded reach nearly or right across the cell, so that form may need its own periodic images. In HSE06 the far atoms' potential fits the model of charge +5, +4 and +2 poorly, so its correction is less sure.", "HSE06": 1.88, "HISS": 2.43, "TASK": 0.19, "r²SCAN": 0.72}, {"member": "2.6 Å into the amorphous Al₂O₃ from interface 2, amorphous InGaZnO₄ over amorphous Al₂O₃ (at O73, which was bonded to two Al)", "note": "In HSE06 these two charges are never the lowest together. In HSE06 these atoms have left their sites in the clean stack, by up to 1.7 Å: in charge +5, Zn46, O135 and Al160; in charge +4, Zn46 and Al160. The energies and levels of such a charge include that rearrangement. In HSE06's charge +5 and +4 the stack has rebonded well beyond the defect, and an atom over 5 Å away has moved by over 1 Å. Its energy and levels include that rearrangement. In a cell of twice the area, charge +3 and +2 relaxed to other bonds, which is part of its change there. In HSE06's charge +4 the atoms that have moved or rebonded reach nearly or right across the cell, so that form may need its own periodic images. A cell of twice the area gave no check of it. In HSE06 the far atoms' potential fits the model of charge +5 and +4 poorly, so its correction is less sure."}, {"member": "1.4 Å into the amorphous Al₂O₃ from interface 2, amorphous InGaZnO₄ over amorphous Al₂O₃ (at O194, which was bonded to three Al)", "note": "In HSE06 these two charges are never the lowest together. In HSE06 these atoms have left their sites in the clean stack, by up to 2.5 Å: in charge +5 and +4, N271, Zn46 and Al181; in charge +3, N271. The energies and levels of such a charge include that rearrangement. In HSE06's charge +5 and +3 the stack has rebonded well beyond the defect, and an atom over 5 Å away has moved by over 1 Å. Its energy and levels include that rearrangement. In HSE06's charge +5, +4, +3 and +2 the atoms that have moved or rebonded reach nearly or right across the cell, so that form may need its own periodic images. In HSE06 the far atoms' potential fits the model of charge +5 and +4 poorly, so its correction is less sure.", "HSE06": 2.63, "HISS": 3.35, "TASK": 1.77}, {"member": "0.4 Å into the amorphous Al₂O₃ from interface 2, amorphous InGaZnO₄ over amorphous Al₂O₃ (at O214, which was bonded to two Al and two In)", "note": "In HSE06 these two charges are never the lowest together. In HSE06 these atoms have left their sites in the clean stack, by up to 1.6 Å: in charge +5, +4 and +3, O93 and Al177; in charge +2, O93; in charge +1, Al148. The energies and levels of such a charge include that rearrangement. In charge +3 the atoms ended in different forms in HSE06 and r²SCAN, so part of their difference is one of structure. A cell of twice the area moves HSE06's energy of charge +3 by -0.24 eV, so the values aren't converged to better than that. In a cell of twice the area, charge +3 relaxed to other bonds, which is part of its change there.", "HSE06": 2.17, "TASK": 0.71, "r²SCAN": 1.01}, {"member": "0.6 Å into the amorphous InGaZnO₄ from interface 2, amorphous InGaZnO₄ over amorphous Al₂O₃ (at O135, which was bonded to one Al, one Ga and one In)", "note": "In HSE06 these two charges are never the lowest together. In HSE06 these atoms have left their sites in the clean stack, by up to 2.4 Å: in charge +5 and +4, N271 and O236; in charge +3 and +2, N271. The energies and levels of such a charge include that rearrangement. In HSE06's charge +5 and +4 the stack has rebonded well beyond the defect, and an atom over 5 Å away has moved by over 1 Å. Its energy and levels include that rearrangement. In a cell of twice the area, charge +1 relaxed to other bonds, which is part of its change there. In HSE06's charge +5, +4, +3 and +2 the atoms that have moved or rebonded reach nearly or right across the cell, so that form may need its own periodic images. In HSE06 the far atoms' potential fits the model of charge +5 and +4 poorly, so its correction is less sure.", "HSE06": 1.64, "HISS": 1.92, "TASK": 0.42, "r²SCAN": 0.71}, {"member": "1.8 Å into the amorphous InGaZnO₄ from interface 2, amorphous InGaZnO₄ over amorphous Al₂O₃ (at O109, which was bonded to two In and two Zn)", "note": "In HSE06 these two charges are never the lowest together. In HSE06 these atoms have left their sites in the clean stack, by up to 2.6 Å: in charge +5, +4 and +3, In35, O224 and O258; in charge +2, In35. The energies and levels of such a charge include that rearrangement. In charge +4 the atoms ended in different forms in HSE06 and r²SCAN, so part of their difference is one of structure. In HSE06's charge +5, +4 and +3 the stack has rebonded well beyond the defect, and an atom over 5 Å away has moved by over 1 Å. Its energy and levels include that rearrangement. In a cell of twice the area, charge +2 relaxed to other bonds, which is part of its change there. In HSE06's charge +5, +4 and +3 the atoms that have moved or rebonded reach nearly or right across the cell, so that form may need its own periodic images. A cell of twice the area gave no check of it. In HSE06 the far atoms' potential fits the model of charge +5 and +3 poorly, so its correction is less sure.", "HSE06": 3.02, "HISS": 3.7, "TASK": 2.33, "r²SCAN": 1.59}, {"member": "2.7 Å into the amorphous InGaZnO₄ from interface 2, amorphous InGaZnO₄ over amorphous Al₂O₃ (at O76, which was bonded to two In, one Ga and one Zn)", "note": "In HSE06 these two charges are never the lowest together. In HSE06 these atoms have left their sites in the clean stack, by up to 2.6 Å: in charge +5, +4 and +3, In24, Zn45, Zn48, O93 and O128; in charge +2, Zn45, Zn48, O93 and O128; in charge +1, O93 and O128; in charge −1, O93. The energies and levels of such a charge include that rearrangement. In charge +3 the atoms ended in different forms in HSE06 and r²SCAN, so part of their difference is one of structure. In HSE06's charge +5, +4, +3, +2 and +1 the stack has rebonded well beyond the defect, and an atom over 5 Å away has moved by over 1 Å. Its energy and levels include that rearrangement. A cell of twice the area moves HSE06's energy of charge +2 by +0.26 eV, so the values aren't converged to better than that. In HSE06's charge +5, +4 and +3 the atoms that have moved or rebonded reach nearly or right across the cell, so that form may need its own periodic images. In HSE06 the far atoms' potential fits the model of charge +5, +4 and +3 poorly, so its correction is less sure. ", "HISS": 2.67, "TASK": 1.16, "r²SCAN": 1.09}, {"member": "3.9 Å into the amorphous InGaZnO₄ from interface 2, amorphous InGaZnO₄ over amorphous Al₂O₃ (at O238, which was bonded to three Ga and one Zn)", "note": "In HSE06 these two charges are never the lowest together. In HSE06 these atoms have left their sites in the clean stack, by up to 3.1 Å: in charge +5, +4 and +3, N271, Zn58 and O243; in charge +2, Zn58, O65, O131 and O243; in charge +1, Zn58 and O243. The energies and levels of such a charge include that rearrangement. In charge +4 the atoms ended in different forms in HSE06 and r²SCAN, so part of their difference is one of structure. In HSE06's charge +5 and +4 the stack has rebonded well beyond the defect, and an atom over 5 Å away has moved by over 1 Å. Its energy and levels include that rearrangement. In HSE06's charge +5, +4, +3, +2 and +1 the atoms that have moved or rebonded reach nearly or right across the cell, so that form may need its own periodic images. In HSE06 the far atoms' potential fits the model of charge +5, +4 and +3 poorly, so its correction is less sure.", "HSE06": 1.98, "HISS": 2.65, "TASK": 0.2, "r²SCAN": 0.84}, {"member": "6.6 Å into the amorphous InGaZnO₄ from interface 2, amorphous InGaZnO₄ over amorphous Al₂O₃ (at O95, which was bonded to two Ga, one In and one Zn)", "note": "In HSE06 these two charges are never the lowest together. In HSE06 charge +2 lies 0.36 eV lower, by its relaxation alone, once the defect has moved to a site nearby, which isn't counted here. In HSE06 these atoms have left their sites in the clean stack, by up to 2.7 Å: in charge +5 and +4, N271, Zn60, O75, O140 and O243; in charge +3, N271 and O140; in charge +2, N271; in charge +1, N271 and Zn60; in charge −1, Zn60. The energies and levels of such a charge include that rearrangement. In charge +5 and +1 the atoms ended in different forms in HSE06 and r²SCAN, so part of their difference is one of structure. In HSE06's charge +5, +4 and −1 the stack has rebonded well beyond the defect, and an atom over 5 Å away has moved by over 1 Å. Its energy and levels include that rearrangement. A cell of twice the area moves HSE06's energy of charge +3 by -0.51 eV, so the values aren't converged to better than that. In a cell of twice the area, charge +3 relaxed to other bonds, which is part of its change there. In HSE06's charge +5 and +4 the atoms that have moved or rebonded reach nearly or right across the cell, so that form may need its own periodic images. In HSE06 the far atoms' potential fits the model of charge +5, +4 and +3 poorly, so its correction is less sure.", "HSE06": 2.38, "HISS": 2.89, "TASK": 1.08, "r²SCAN": 1.35}]}, {"quantity": "the level +4/+2, in eV over the valence edge of amorphous InGaZnO₄", "methods_and_checks": ["Plane-wave PAW DFT, with waves that fade out about a cutoff of 510 eV and end at 561, the one k-point (¼, ¼, ¼) and 0.01 eV of Gaussian smearing. The meta-GGA r²SCAN and the screened hybrid HSE06 each relaxed all the atoms, at a fixed lattice. Each cell is a periodic stack of 200 to 350 atoms or so, and a charge's images are corrected for in a model of layered dielectrics. Each charge has the lowest form that a search found near that site with the charge kept at the defect. Where a level lies outside the stack's gap, one of its charges is only metastable, and may lie several eV over a form that gives its carrier to the bands. A layer's band edges are calculated apart, in the same functional on a k-mesh, and lined up by the potential at its inner atoms. They are the bulk material's, and lack a thin layer's confinement, though a monolayer's are those of the lone sheet. A crystal's have r²SCAN's shift from spin–orbit coupling, which nothing else has, and a glass's lie in the tails of its bands. Against 10 measured levels of dangling bonds at Si and SiC under SiO₂, HSE06 was 0.58 eV off on average (28% of the gap). That failed our check, as it did no better between like cases than predicting no change. On Si its +1/0 levels were on average 0.31 eV too low (28%), and its 0/−1 levels 0.13 eV too high (12%). On SiC those of a C adatom over a second-layer C, which may not be the measured centre, were 2.01 eV too high (62%). Against 46 measured levels of main-group defects in bulk crystals, placed in the middle of such stacks' channels, HSE06 gave a value for 43, and was 0.13 eV off on average (7% of the gap). That missed our marks, but beat predicting no change between like cases. Against 24 measured levels of transition metals placed likewise, HSE06 was 0.18 eV off on average (13% of the gap). That passed our check. Against 9 measured levels in insulators, which are less surely assigned, HSE06 gave a value for 7, and was 0.54 eV off on average (8% of the insulator's calculated gap), mostly too low. That missed our marks, but beat predicting no change between like cases. Against 36 measured valence offsets at insulators, HSE06 was 0.73 eV off on average (36% of their size), mostly too low. That missed our marks, but beat predicting no change between like cases. HSE06's isotropic hyperfine couplings were a median of 22% from 9 measured ones. That missed our marks, but beat predicting no change between like cases."], "members": [{"member": "5.2 Å into the amorphous Al₂O₃ from interface 2, amorphous InGaZnO₄ over amorphous Al₂O₃ (at O234, which was bonded to three Al)", "note": "In r²SCAN charge +4 lies 0.19 eV lower, by its relaxation alone, once the defect has moved to a site nearby, which isn't counted here. In HSE06 these atoms have left their sites in the clean stack, by up to 2.0 Å: in charge +5, O233; in charge +4, N271, O233, O236 and O270; in charge +3, N271; in charge +2 and +1, O236. The energies and levels of such a charge include that rearrangement. In HSE06's charge +5, +4 and +3 the stack has rebonded well beyond the defect, and an atom over 5 Å away has moved by over 1 Å. Its energy and levels include that rearrangement. In HSE06's charge +5, +4, +3, +2 and +1 the atoms that have moved or rebonded reach nearly or right across the cell, so that form may need its own periodic images. In HSE06 the far atoms' potential fits the model of charge +5 and +4 poorly, so its correction is less sure."}, {"member": "2.9 Å into the amorphous Al₂O₃ from interface 2, amorphous InGaZnO₄ over amorphous Al₂O₃ (at O124, which was bonded to three Al)", "note": "In HSE06 these atoms have left their sites in the clean stack, by up to 2.7 Å: in charge +5 and +4, N271, Zn46 and O252; in charge +3 and +2, N271 and Zn46. The energies and levels of such a charge include that rearrangement. In HSE06's charge +4 the stack has rebonded well beyond the defect, and an atom over 5 Å away has moved by over 1 Å. Its energy and levels include that rearrangement. In HSE06's charge +5, +4, +3 and +2 the atoms that have moved or rebonded reach nearly or right across the cell, so that form may need its own periodic images. In HSE06 the far atoms' potential fits the model of charge +5, +4 and +2 poorly, so its correction is less sure.", "HSE06": 1.7, "HISS": 2.27, "TASK": 0.5, "r²SCAN": 0.68}, {"member": "0.4 Å into the amorphous Al₂O₃ from interface 2, amorphous InGaZnO₄ over amorphous Al₂O₃ (at O214, which was bonded to two Al and two In)", "note": "In HSE06 these atoms have left their sites in the clean stack, by up to 1.6 Å: in charge +5, +4 and +3, O93 and Al177; in charge +2, O93; in charge +1, Al148. The energies and levels of such a charge include that rearrangement. In charge +3 the atoms ended in different forms in HSE06 and r²SCAN, so part of their difference is one of structure. A cell of twice the area moves HSE06's energy of charge +3 by -0.24 eV, so the values aren't converged to better than that. In a cell of twice the area, charge +3 relaxed to other bonds, which is part of its change there.", "HSE06": 1.7, "HISS": 2.2, "TASK": 0.66, "r²SCAN": 0.71}, {"member": "2.7 Å into the amorphous InGaZnO₄ from interface 2, amorphous InGaZnO₄ over amorphous Al₂O₃ (at O76, which was bonded to two In, one Ga and one Zn)", "note": "In HSE06 these atoms have left their sites in the clean stack, by up to 2.6 Å: in charge +5, +4 and +3, In24, Zn45, Zn48, O93 and O128; in charge +2, Zn45, Zn48, O93 and O128; in charge +1, O93 and O128; in charge −1, O93. The energies and levels of such a charge include that rearrangement. In charge +3 the atoms ended in different forms in HSE06 and r²SCAN, so part of their difference is one of structure. In HSE06's charge +5, +4, +3, +2 and +1 the stack has rebonded well beyond the defect, and an atom over 5 Å away has moved by over 1 Å. Its energy and levels include that rearrangement. A cell of twice the area moves HSE06's energy of charge +2 by +0.26 eV, so the values aren't converged to better than that. In HSE06's charge +5, +4 and +3 the atoms that have moved or rebonded reach nearly or right across the cell, so that form may need its own periodic images. In HSE06 the far atoms' potential fits the model of charge +5, +4 and +3 poorly, so its correction is less sure. ", "HSE06": 1.75, "HISS": 2.26, "TASK": 0.55, "r²SCAN": 0.79}, {"member": "3.9 Å into the amorphous InGaZnO₄ from interface 2, amorphous InGaZnO₄ over amorphous Al₂O₃ (at O238, which was bonded to three Ga and one Zn)", "note": "In HSE06 these atoms have left their sites in the clean stack, by up to 3.1 Å: in charge +5, +4 and +3, N271, Zn58 and O243; in charge +2, Zn58, O65, O131 and O243; in charge +1, Zn58 and O243. The energies and levels of such a charge include that rearrangement. In charge +4 the atoms ended in different forms in HSE06 and r²SCAN, so part of their difference is one of structure. In HSE06's charge +5 and +4 the stack has rebonded well beyond the defect, and an atom over 5 Å away has moved by over 1 Å. Its energy and levels include that rearrangement. In HSE06's charge +5, +4, +3, +2 and +1 the atoms that have moved or rebonded reach nearly or right across the cell, so that form may need its own periodic images. In HSE06 the far atoms' potential fits the model of charge +5, +4 and +3 poorly, so its correction is less sure.", "HSE06": 1.6, "HISS": 2.14, "TASK": 0.5, "r²SCAN": 0.6}]}, {"quantity": "the level +4/0, in eV over the valence edge of amorphous InGaZnO₄", "methods_and_checks": ["Plane-wave PAW DFT, with waves that fade out about a cutoff of 510 eV and end at 561, the one k-point (¼, ¼, ¼) and 0.01 eV of Gaussian smearing. The meta-GGA r²SCAN and the screened hybrid HSE06 each relaxed all the atoms, at a fixed lattice. Each cell is a periodic stack of 200 to 350 atoms or so, and a charge's images are corrected for in a model of layered dielectrics. Each charge has the lowest form that a search found near that site with the charge kept at the defect. Where a level lies outside the stack's gap, one of its charges is only metastable, and may lie several eV over a form that gives its carrier to the bands. A layer's band edges are calculated apart, in the same functional on a k-mesh, and lined up by the potential at its inner atoms. They are the bulk material's, and lack a thin layer's confinement, though a monolayer's are those of the lone sheet. A crystal's have r²SCAN's shift from spin–orbit coupling, which nothing else has, and a glass's lie in the tails of its bands. Against 10 measured levels of dangling bonds at Si and SiC under SiO₂, HSE06 was 0.58 eV off on average (28% of the gap). That failed our check, as it did no better between like cases than predicting no change. On Si its +1/0 levels were on average 0.31 eV too low (28%), and its 0/−1 levels 0.13 eV too high (12%). On SiC those of a C adatom over a second-layer C, which may not be the measured centre, were 2.01 eV too high (62%). Against 46 measured levels of main-group defects in bulk crystals, placed in the middle of such stacks' channels, HSE06 gave a value for 43, and was 0.13 eV off on average (7% of the gap). That missed our marks, but beat predicting no change between like cases. Against 24 measured levels of transition metals placed likewise, HSE06 was 0.18 eV off on average (13% of the gap). That passed our check. Against 9 measured levels in insulators, which are less surely assigned, HSE06 gave a value for 7, and was 0.54 eV off on average (8% of the insulator's calculated gap), mostly too low. That missed our marks, but beat predicting no change between like cases. Against 36 measured valence offsets at insulators, HSE06 was 0.73 eV off on average (36% of their size), mostly too low. That missed our marks, but beat predicting no change between like cases. HSE06's isotropic hyperfine couplings were a median of 22% from 9 measured ones. That missed our marks, but beat predicting no change between like cases."], "members": [{"member": "5.2 Å into the amorphous Al₂O₃ from interface 2, amorphous InGaZnO₄ over amorphous Al₂O₃ (at O234, which was bonded to three Al)", "note": "In r²SCAN charge +4 lies 0.19 eV lower, by its relaxation alone, once the defect has moved to a site nearby, which isn't counted here. In HSE06 these atoms have left their sites in the clean stack, by up to 2.0 Å: in charge +5, O233; in charge +4, N271, O233, O236 and O270; in charge +3, N271; in charge +2 and +1, O236. The energies and levels of such a charge include that rearrangement. In HSE06's charge +5, +4 and +3 the stack has rebonded well beyond the defect, and an atom over 5 Å away has moved by over 1 Å. Its energy and levels include that rearrangement. In HSE06's charge +5, +4, +3, +2 and +1 the atoms that have moved or rebonded reach nearly or right across the cell, so that form may need its own periodic images. In HSE06 the far atoms' potential fits the model of charge +5 and +4 poorly, so its correction is less sure.", "HSE06": 2.0}, {"member": "1.4 Å into the amorphous Al₂O₃ from interface 2, amorphous InGaZnO₄ over amorphous Al₂O₃ (at O194, which was bonded to three Al)", "note": "In HSE06 these atoms have left their sites in the clean stack, by up to 2.5 Å: in charge +5 and +4, N271, Zn46 and Al181; in charge +3, N271. The energies and levels of such a charge include that rearrangement. In HSE06's charge +5 and +3 the stack has rebonded well beyond the defect, and an atom over 5 Å away has moved by over 1 Å. Its energy and levels include that rearrangement. In HSE06's charge +5, +4, +3 and +2 the atoms that have moved or rebonded reach nearly or right across the cell, so that form may need its own periodic images. In HSE06 the far atoms' potential fits the model of charge +5 and +4 poorly, so its correction is less sure.", "HSE06": 1.52, "HISS": 2.0, "TASK": 0.5}]}, {"quantity": "the level +3/+2, in eV over the valence edge of amorphous InGaZnO₄", "methods_and_checks": ["Plane-wave PAW DFT, with waves that fade out about a cutoff of 510 eV and end at 561, the one k-point (¼, ¼, ¼) and 0.01 eV of Gaussian smearing. The meta-GGA r²SCAN and the screened hybrid HSE06 each relaxed all the atoms, at a fixed lattice. Each cell is a periodic stack of 200 to 350 atoms or so, and a charge's images are corrected for in a model of layered dielectrics. Each charge has the lowest form that a search found near that site with the charge kept at the defect. Where a level lies outside the stack's gap, one of its charges is only metastable, and may lie several eV over a form that gives its carrier to the bands. A layer's band edges are calculated apart, in the same functional on a k-mesh, and lined up by the potential at its inner atoms. They are the bulk material's, and lack a thin layer's confinement, though a monolayer's are those of the lone sheet. A crystal's have r²SCAN's shift from spin–orbit coupling, which nothing else has, and a glass's lie in the tails of its bands. Against 10 measured levels of dangling bonds at Si and SiC under SiO₂, HSE06 was 0.58 eV off on average (28% of the gap). That failed our check, as it did no better between like cases than predicting no change. On Si its +1/0 levels were on average 0.31 eV too low (28%), and its 0/−1 levels 0.13 eV too high (12%). On SiC those of a C adatom over a second-layer C, which may not be the measured centre, were 2.01 eV too high (62%). Against 46 measured levels of main-group defects in bulk crystals, placed in the middle of such stacks' channels, HSE06 gave a value for 43, and was 0.13 eV off on average (7% of the gap). That missed our marks, but beat predicting no change between like cases. Against 24 measured levels of transition metals placed likewise, HSE06 was 0.18 eV off on average (13% of the gap). That passed our check. Against 9 measured levels in insulators, which are less surely assigned, HSE06 gave a value for 7, and was 0.54 eV off on average (8% of the insulator's calculated gap), mostly too low. That missed our marks, but beat predicting no change between like cases. Against 36 measured valence offsets at insulators, HSE06 was 0.73 eV off on average (36% of their size), mostly too low. That missed our marks, but beat predicting no change between like cases. HSE06's isotropic hyperfine couplings were a median of 22% from 9 measured ones. That missed our marks, but beat predicting no change between like cases."], "members": [{"member": "5.2 Å into the amorphous Al₂O₃ from interface 2, amorphous InGaZnO₄ over amorphous Al₂O₃ (at O234, which was bonded to three Al)", "note": "In HSE06 these two charges are never the lowest together. In r²SCAN charge +4 lies 0.19 eV lower, by its relaxation alone, once the defect has moved to a site nearby, which isn't counted here. In HSE06 these atoms have left their sites in the clean stack, by up to 2.0 Å: in charge +5, O233; in charge +4, N271, O233, O236 and O270; in charge +3, N271; in charge +2 and +1, O236. The energies and levels of such a charge include that rearrangement. In HSE06's charge +5, +4 and +3 the stack has rebonded well beyond the defect, and an atom over 5 Å away has moved by over 1 Å. Its energy and levels include that rearrangement. In HSE06's charge +5, +4, +3, +2 and +1 the atoms that have moved or rebonded reach nearly or right across the cell, so that form may need its own periodic images. In HSE06 the far atoms' potential fits the model of charge +5 and +4 poorly, so its correction is less sure."}, {"member": "2.9 Å into the amorphous Al₂O₃ from interface 2, amorphous InGaZnO₄ over amorphous Al₂O₃ (at O124, which was bonded to three Al)", "note": "In HSE06 these two charges are never the lowest together. In HSE06 these atoms have left their sites in the clean stack, by up to 2.7 Å: in charge +5 and +4, N271, Zn46 and O252; in charge +3 and +2, N271 and Zn46. The energies and levels of such a charge include that rearrangement. In HSE06's charge +4 the stack has rebonded well beyond the defect, and an atom over 5 Å away has moved by over 1 Å. Its energy and levels include that rearrangement. In HSE06's charge +5, +4, +3 and +2 the atoms that have moved or rebonded reach nearly or right across the cell, so that form may need its own periodic images. In HSE06 the far atoms' potential fits the model of charge +5, +4 and +2 poorly, so its correction is less sure.", "HISS": 2.11, "TASK": 0.81, "r²SCAN": 0.63}, {"member": "2.6 Å into the amorphous Al₂O₃ from interface 2, amorphous InGaZnO₄ over amorphous Al₂O₃ (at O73, which was bonded to two Al)", "note": "In HSE06 these two charges are never the lowest together. In HSE06 these atoms have left their sites in the clean stack, by up to 1.7 Å: in charge +5, Zn46, O135 and Al160; in charge +4, Zn46 and Al160. The energies and levels of such a charge include that rearrangement. In HSE06's charge +5 and +4 the stack has rebonded well beyond the defect, and an atom over 5 Å away has moved by over 1 Å. Its energy and levels include that rearrangement. In a cell of twice the area, charge +3 and +2 relaxed to other bonds, which is part of its change there. In HSE06's charge +4 the atoms that have moved or rebonded reach nearly or right across the cell, so that form may need its own periodic images. A cell of twice the area gave no check of it. In HSE06 the far atoms' potential fits the model of charge +5 and +4 poorly, so its correction is less sure.", "HSE06": 0.52, "HISS": 1.02, "TASK": -0.35}, {"member": "1.4 Å into the amorphous Al₂O₃ from interface 2, amorphous InGaZnO₄ over amorphous Al₂O₃ (at O194, which was bonded to three Al)", "note": "In HSE06 these two charges are never the lowest together. In HSE06 these atoms have left their sites in the clean stack, by up to 2.5 Å: in charge +5 and +4, N271, Zn46 and Al181; in charge +3, N271. The energies and levels of such a charge include that rearrangement. In HSE06's charge +5 and +3 the stack has rebonded well beyond the defect, and an atom over 5 Å away has moved by over 1 Å. Its energy and levels include that rearrangement. In HSE06's charge +5, +4, +3 and +2 the atoms that have moved or rebonded reach nearly or right across the cell, so that form may need its own periodic images. In HSE06 the far atoms' potential fits the model of charge +5 and +4 poorly, so its correction is less sure.", "HSE06": 1.4, "TASK": 0.48}, {"member": "0.4 Å into the amorphous Al₂O₃ from interface 2, amorphous InGaZnO₄ over amorphous Al₂O₃ (at O214, which was bonded to two Al and two In)", "note": "In HSE06 these two charges are never the lowest together. In HSE06 these atoms have left their sites in the clean stack, by up to 1.6 Å: in charge +5, +4 and +3, O93 and Al177; in charge +2, O93; in charge +1, Al148. The energies and levels of such a charge include that rearrangement. In charge +3 the atoms ended in different forms in HSE06 and r²SCAN, so part of their difference is one of structure. A cell of twice the area moves HSE06's energy of charge +3 by -0.24 eV, so the values aren't converged to better than that. In a cell of twice the area, charge +3 relaxed to other bonds, which is part of its change there.", "HSE06": 1.23, "TASK": 0.61, "r²SCAN": 0.4}, {"member": "0.6 Å into the amorphous InGaZnO₄ from interface 2, amorphous InGaZnO₄ over amorphous Al₂O₃ (at O135, which was bonded to one Al, one Ga and one In)", "note": "In HSE06 these two charges are never the lowest together. In HSE06 these atoms have left their sites in the clean stack, by up to 2.4 Å: in charge +5 and +4, N271 and O236; in charge +3 and +2, N271. The energies and levels of such a charge include that rearrangement. In HSE06's charge +5 and +4 the stack has rebonded well beyond the defect, and an atom over 5 Å away has moved by over 1 Å. Its energy and levels include that rearrangement. In a cell of twice the area, charge +1 relaxed to other bonds, which is part of its change there. In HSE06's charge +5, +4, +3 and +2 the atoms that have moved or rebonded reach nearly or right across the cell, so that form may need its own periodic images. In HSE06 the far atoms' potential fits the model of charge +5 and +4 poorly, so its correction is less sure.", "HISS": 1.77, "TASK": 0.77, "r²SCAN": 0.48}, {"member": "1.8 Å into the amorphous InGaZnO₄ from interface 2, amorphous InGaZnO₄ over amorphous Al₂O₃ (at O109, which was bonded to two In and two Zn)", "note": "In HSE06 these two charges are never the lowest together. In HSE06 these atoms have left their sites in the clean stack, by up to 2.6 Å: in charge +5, +4 and +3, In35, O224 and O258; in charge +2, In35. The energies and levels of such a charge include that rearrangement. In charge +4 the atoms ended in different forms in HSE06 and r²SCAN, so part of their difference is one of structure. In HSE06's charge +5, +4 and +3 the stack has rebonded well beyond the defect, and an atom over 5 Å away has moved by over 1 Å. Its energy and levels include that rearrangement. In a cell of twice the area, charge +2 relaxed to other bonds, which is part of its change there. In HSE06's charge +5, +4 and +3 the atoms that have moved or rebonded reach nearly or right across the cell, so that form may need its own periodic images. A cell of twice the area gave no check of it. In HSE06 the far atoms' potential fits the model of charge +5 and +3 poorly, so its correction is less sure.", "HSE06": 2.75, "HISS": 3.39, "TASK": 1.23, "r²SCAN": 1.7}, {"member": "2.7 Å into the amorphous InGaZnO₄ from interface 2, amorphous InGaZnO₄ over amorphous Al₂O₃ (at O76, which was bonded to two In, one Ga and one Zn)", "note": "In HSE06 these two charges are never the lowest together. In HSE06 these atoms have left their sites in the clean stack, by up to 2.6 Å: in charge +5, +4 and +3, In24, Zn45, Zn48, O93 and O128; in charge +2, Zn45, Zn48, O93 and O128; in charge +1, O93 and O128; in charge −1, O93. The energies and levels of such a charge include that rearrangement. In charge +3 the atoms ended in different forms in HSE06 and r²SCAN, so part of their difference is one of structure. In HSE06's charge +5, +4, +3, +2 and +1 the stack has rebonded well beyond the defect, and an atom over 5 Å away has moved by over 1 Å. Its energy and levels include that rearrangement. A cell of twice the area moves HSE06's energy of charge +2 by +0.26 eV, so the values aren't converged to better than that. In HSE06's charge +5, +4 and +3 the atoms that have moved or rebonded reach nearly or right across the cell, so that form may need its own periodic images. In HSE06 the far atoms' potential fits the model of charge +5, +4 and +3 poorly, so its correction is less sure. ", "HSE06": 1.38, "HISS": 1.86, "TASK": -0.06, "r²SCAN": 0.49}, {"member": "3.9 Å into the amorphous InGaZnO₄ from interface 2, amorphous InGaZnO₄ over amorphous Al₂O₃ (at O238, which was bonded to three Ga and one Zn)", "note": "In HSE06 these two charges are never the lowest together. In HSE06 these atoms have left their sites in the clean stack, by up to 3.1 Å: in charge +5, +4 and +3, N271, Zn58 and O243; in charge +2, Zn58, O65, O131 and O243; in charge +1, Zn58 and O243. The energies and levels of such a charge include that rearrangement. In charge +4 the atoms ended in different forms in HSE06 and r²SCAN, so part of their difference is one of structure. In HSE06's charge +5 and +4 the stack has rebonded well beyond the defect, and an atom over 5 Å away has moved by over 1 Å. Its energy and levels include that rearrangement. In HSE06's charge +5, +4, +3, +2 and +1 the atoms that have moved or rebonded reach nearly or right across the cell, so that form may need its own periodic images. In HSE06 the far atoms' potential fits the model of charge +5, +4 and +3 poorly, so its correction is less sure.", "HSE06": 1.23, "TASK": 0.8, "r²SCAN": 0.36}, {"member": "6.6 Å into the amorphous InGaZnO₄ from interface 2, amorphous InGaZnO₄ over amorphous Al₂O₃ (at O95, which was bonded to two Ga, one In and one Zn)", "note": "In HSE06 these two charges are never the lowest together. In HSE06 charge +2 lies 0.36 eV lower, by its relaxation alone, once the defect has moved to a site nearby, which isn't counted here. In HSE06 these atoms have left their sites in the clean stack, by up to 2.7 Å: in charge +5 and +4, N271, Zn60, O75, O140 and O243; in charge +3, N271 and O140; in charge +2, N271; in charge +1, N271 and Zn60; in charge −1, Zn60. The energies and levels of such a charge include that rearrangement. In charge +5 and +1 the atoms ended in different forms in HSE06 and r²SCAN, so part of their difference is one of structure. In HSE06's charge +5, +4 and −1 the stack has rebonded well beyond the defect, and an atom over 5 Å away has moved by over 1 Å. Its energy and levels include that rearrangement. A cell of twice the area moves HSE06's energy of charge +3 by -0.51 eV, so the values aren't converged to better than that. In a cell of twice the area, charge +3 relaxed to other bonds, which is part of its change there. In HSE06's charge +5 and +4 the atoms that have moved or rebonded reach nearly or right across the cell, so that form may need its own periodic images. In HSE06 the far atoms' potential fits the model of charge +5, +4 and +3 poorly, so its correction is less sure.", "HSE06": 2.01, "HISS": 2.69, "TASK": 1.17, "r²SCAN": 0.97}]}, {"quantity": "the level +2/+1, in eV over the valence edge of amorphous InGaZnO₄", "methods_and_checks": ["Plane-wave PAW DFT, with waves that fade out about a cutoff of 510 eV and end at 561, the one k-point (¼, ¼, ¼) and 0.01 eV of Gaussian smearing. The meta-GGA r²SCAN and the screened hybrid HSE06 each relaxed all the atoms, at a fixed lattice. Each cell is a periodic stack of 200 to 350 atoms or so, and a charge's images are corrected for in a model of layered dielectrics. Each charge has the lowest form that a search found near that site with the charge kept at the defect. Where a level lies outside the stack's gap, one of its charges is only metastable, and may lie several eV over a form that gives its carrier to the bands. A layer's band edges are calculated apart, in the same functional on a k-mesh, and lined up by the potential at its inner atoms. They are the bulk material's, and lack a thin layer's confinement, though a monolayer's are those of the lone sheet. A crystal's have r²SCAN's shift from spin–orbit coupling, which nothing else has, and a glass's lie in the tails of its bands. Against 10 measured levels of dangling bonds at Si and SiC under SiO₂, HSE06 was 0.58 eV off on average (28% of the gap). That failed our check, as it did no better between like cases than predicting no change. On Si its +1/0 levels were on average 0.31 eV too low (28%), and its 0/−1 levels 0.13 eV too high (12%). On SiC those of a C adatom over a second-layer C, which may not be the measured centre, were 2.01 eV too high (62%). Against 46 measured levels of main-group defects in bulk crystals, placed in the middle of such stacks' channels, HSE06 gave a value for 43, and was 0.13 eV off on average (7% of the gap). That missed our marks, but beat predicting no change between like cases. Against 24 measured levels of transition metals placed likewise, HSE06 was 0.18 eV off on average (13% of the gap). That passed our check. Against 9 measured levels in insulators, which are less surely assigned, HSE06 gave a value for 7, and was 0.54 eV off on average (8% of the insulator's calculated gap), mostly too low. That missed our marks, but beat predicting no change between like cases. Against 36 measured valence offsets at insulators, HSE06 was 0.73 eV off on average (36% of their size), mostly too low. That missed our marks, but beat predicting no change between like cases. HSE06's isotropic hyperfine couplings were a median of 22% from 9 measured ones. That missed our marks, but beat predicting no change between like cases."], "members": [{"member": "5.2 Å into the amorphous Al₂O₃ from interface 2, amorphous InGaZnO₄ over amorphous Al₂O₃ (at O234, which was bonded to three Al)", "note": "In r²SCAN charge +4 lies 0.19 eV lower, by its relaxation alone, once the defect has moved to a site nearby, which isn't counted here. In HSE06 these atoms have left their sites in the clean stack, by up to 2.0 Å: in charge +5, O233; in charge +4, N271, O233, O236 and O270; in charge +3, N271; in charge +2 and +1, O236. The energies and levels of such a charge include that rearrangement. In HSE06's charge +5, +4 and +3 the stack has rebonded well beyond the defect, and an atom over 5 Å away has moved by over 1 Å. Its energy and levels include that rearrangement. In HSE06's charge +5, +4, +3, +2 and +1 the atoms that have moved or rebonded reach nearly or right across the cell, so that form may need its own periodic images. In HSE06 the far atoms' potential fits the model of charge +5 and +4 poorly, so its correction is less sure.", "HSE06": 2.05, "HISS": 2.67, "TASK": 1.0, "r²SCAN": 1.08}, {"member": "2.9 Å into the amorphous Al₂O₃ from interface 2, amorphous InGaZnO₄ over amorphous Al₂O₃ (at O124, which was bonded to three Al)", "note": "In HSE06 these two charges are never the lowest together. In HSE06 these atoms have left their sites in the clean stack, by up to 2.7 Å: in charge +5 and +4, N271, Zn46 and O252; in charge +3 and +2, N271 and Zn46. The energies and levels of such a charge include that rearrangement. In HSE06's charge +4 the stack has rebonded well beyond the defect, and an atom over 5 Å away has moved by over 1 Å. Its energy and levels include that rearrangement. In HSE06's charge +5, +4, +3 and +2 the atoms that have moved or rebonded reach nearly or right across the cell, so that form may need its own periodic images. In HSE06 the far atoms' potential fits the model of charge +5, +4 and +2 poorly, so its correction is less sure.", "HSE06": 2.13, "HISS": 2.89, "TASK": 0.72, "r²SCAN": 1.19}, {"member": "2.6 Å into the amorphous Al₂O₃ from interface 2, amorphous InGaZnO₄ over amorphous Al₂O₃ (at O73, which was bonded to two Al)", "note": "In HSE06 these two charges are never the lowest together. In HSE06 these atoms have left their sites in the clean stack, by up to 1.7 Å: in charge +5, Zn46, O135 and Al160; in charge +4, Zn46 and Al160. The energies and levels of such a charge include that rearrangement. In HSE06's charge +5 and +4 the stack has rebonded well beyond the defect, and an atom over 5 Å away has moved by over 1 Å. Its energy and levels include that rearrangement. In a cell of twice the area, charge +3 and +2 relaxed to other bonds, which is part of its change there. In HSE06's charge +4 the atoms that have moved or rebonded reach nearly or right across the cell, so that form may need its own periodic images. A cell of twice the area gave no check of it. In HSE06 the far atoms' potential fits the model of charge +5 and +4 poorly, so its correction is less sure.", "HSE06": 1.32, "HISS": 1.88, "TASK": 0.39, "r²SCAN": 0.44}, {"member": "1.4 Å into the amorphous Al₂O₃ from interface 2, amorphous InGaZnO₄ over amorphous Al₂O₃ (at O194, which was bonded to three Al)", "note": "In HSE06 these two charges are never the lowest together. In HSE06 these atoms have left their sites in the clean stack, by up to 2.5 Å: in charge +5 and +4, N271, Zn46 and Al181; in charge +3, N271. The energies and levels of such a charge include that rearrangement. In HSE06's charge +5 and +3 the stack has rebonded well beyond the defect, and an atom over 5 Å away has moved by over 1 Å. Its energy and levels include that rearrangement. In HSE06's charge +5, +4, +3 and +2 the atoms that have moved or rebonded reach nearly or right across the cell, so that form may need its own periodic images. In HSE06 the far atoms' potential fits the model of charge +5 and +4 poorly, so its correction is less sure.", "HSE06": 1.22, "HISS": 1.84, "TASK": 0.18}, {"member": "0.4 Å into the amorphous Al₂O₃ from interface 2, amorphous InGaZnO₄ over amorphous Al₂O₃ (at O214, which was bonded to two Al and two In)", "note": "In HSE06 these two charges are never the lowest together. In HSE06 these atoms have left their sites in the clean stack, by up to 1.6 Å: in charge +5, +4 and +3, O93 and Al177; in charge +2, O93; in charge +1, Al148. The energies and levels of such a charge include that rearrangement. In charge +3 the atoms ended in different forms in HSE06 and r²SCAN, so part of their difference is one of structure. A cell of twice the area moves HSE06's energy of charge +3 by -0.24 eV, so the values aren't converged to better than that. In a cell of twice the area, charge +3 relaxed to other bonds, which is part of its change there.", "HSE06": 2.05, "HISS": 2.84, "TASK": 0.41, "r²SCAN": 1.03}, {"member": "0.6 Å into the amorphous InGaZnO₄ from interface 2, amorphous InGaZnO₄ over amorphous Al₂O₃ (at O135, which was bonded to one Al, one Ga and one In)", "note": "In HSE06 these two charges are never the lowest together. In HSE06 these atoms have left their sites in the clean stack, by up to 2.4 Å: in charge +5 and +4, N271 and O236; in charge +3 and +2, N271. The energies and levels of such a charge include that rearrangement. In HSE06's charge +5 and +4 the stack has rebonded well beyond the defect, and an atom over 5 Å away has moved by over 1 Å. Its energy and levels include that rearrangement. In a cell of twice the area, charge +1 relaxed to other bonds, which is part of its change there. In HSE06's charge +5, +4, +3 and +2 the atoms that have moved or rebonded reach nearly or right across the cell, so that form may need its own periodic images. In HSE06 the far atoms' potential fits the model of charge +5 and +4 poorly, so its correction is less sure.", "HSE06": 0.51, "HISS": 1.17, "TASK": -0.96, "r²SCAN": -0.53}, {"member": "1.8 Å into the amorphous InGaZnO₄ from interface 2, amorphous InGaZnO₄ over amorphous Al₂O₃ (at O109, which was bonded to two In and two Zn)", "note": "In HSE06 these two charges are never the lowest together. In HSE06 these atoms have left their sites in the clean stack, by up to 2.6 Å: in charge +5, +4 and +3, In35, O224 and O258; in charge +2, In35. The energies and levels of such a charge include that rearrangement. In charge +4 the atoms ended in different forms in HSE06 and r²SCAN, so part of their difference is one of structure. In HSE06's charge +5, +4 and +3 the stack has rebonded well beyond the defect, and an atom over 5 Å away has moved by over 1 Å. Its energy and levels include that rearrangement. In a cell of twice the area, charge +2 relaxed to other bonds, which is part of its change there. In HSE06's charge +5, +4 and +3 the atoms that have moved or rebonded reach nearly or right across the cell, so that form may need its own periodic images. A cell of twice the area gave no check of it. In HSE06 the far atoms' potential fits the model of charge +5 and +3 poorly, so its correction is less sure.", "HISS": 1.89, "TASK": 0.56, "r²SCAN": 0.48}, {"member": "2.7 Å into the amorphous InGaZnO₄ from interface 2, amorphous InGaZnO₄ over amorphous Al₂O₃ (at O76, which was bonded to two In, one Ga and one Zn)", "note": "In HSE06 these atoms have left their sites in the clean stack, by up to 2.6 Å: in charge +5, +4 and +3, In24, Zn45, Zn48, O93 and O128; in charge +2, Zn45, Zn48, O93 and O128; in charge +1, O93 and O128; in charge −1, O93. The energies and levels of such a charge include that rearrangement. In charge +3 the atoms ended in different forms in HSE06 and r²SCAN, so part of their difference is one of structure. In HSE06's charge +5, +4, +3, +2 and +1 the stack has rebonded well beyond the defect, and an atom over 5 Å away has moved by over 1 Å. Its energy and levels include that rearrangement. A cell of twice the area moves HSE06's energy of charge +2 by +0.26 eV, so the values aren't converged to better than that. In HSE06's charge +5, +4 and +3 the atoms that have moved or rebonded reach nearly or right across the cell, so that form may need its own periodic images. In HSE06 the far atoms' potential fits the model of charge +5, +4 and +3 poorly, so its correction is less sure. ", "HSE06": 1.97, "HISS": 2.44, "TASK": 1.44, "r²SCAN": 1.13}, {"member": "3.9 Å into the amorphous InGaZnO₄ from interface 2, amorphous InGaZnO₄ over amorphous Al₂O₃ (at O238, which was bonded to three Ga and one Zn)", "note": "In HSE06 these two charges are never the lowest together. In HSE06 these atoms have left their sites in the clean stack, by up to 3.1 Å: in charge +5, +4 and +3, N271, Zn58 and O243; in charge +2, Zn58, O65, O131 and O243; in charge +1, Zn58 and O243. The energies and levels of such a charge include that rearrangement. In charge +4 the atoms ended in different forms in HSE06 and r²SCAN, so part of their difference is one of structure. In HSE06's charge +5 and +4 the stack has rebonded well beyond the defect, and an atom over 5 Å away has moved by over 1 Å. Its energy and levels include that rearrangement. In HSE06's charge +5, +4, +3, +2 and +1 the atoms that have moved or rebonded reach nearly or right across the cell, so that form may need its own periodic images. In HSE06 the far atoms' potential fits the model of charge +5, +4 and +3 poorly, so its correction is less sure.", "HSE06": 2.03, "HISS": 2.68, "r²SCAN": 1.15}, {"member": "6.6 Å into the amorphous InGaZnO₄ from interface 2, amorphous InGaZnO₄ over amorphous Al₂O₃ (at O95, which was bonded to two Ga, one In and one Zn)", "note": "In HSE06 these two charges are never the lowest together. In HSE06 charge +2 lies 0.36 eV lower, by its relaxation alone, once the defect has moved to a site nearby, which isn't counted here. In HSE06 these atoms have left their sites in the clean stack, by up to 2.7 Å: in charge +5 and +4, N271, Zn60, O75, O140 and O243; in charge +3, N271 and O140; in charge +2, N271; in charge +1, N271 and Zn60; in charge −1, Zn60. The energies and levels of such a charge include that rearrangement. In charge +5 and +1 the atoms ended in different forms in HSE06 and r²SCAN, so part of their difference is one of structure. In HSE06's charge +5, +4 and −1 the stack has rebonded well beyond the defect, and an atom over 5 Å away has moved by over 1 Å. Its energy and levels include that rearrangement. A cell of twice the area moves HSE06's energy of charge +3 by -0.51 eV, so the values aren't converged to better than that. In a cell of twice the area, charge +3 relaxed to other bonds, which is part of its change there. In HSE06's charge +5 and +4 the atoms that have moved or rebonded reach nearly or right across the cell, so that form may need its own periodic images. In HSE06 the far atoms' potential fits the model of charge +5, +4 and +3 poorly, so its correction is less sure.", "HSE06": 1.78, "HISS": 2.08, "r²SCAN": 1.04}]}, {"quantity": "the level +1/0, in eV over the valence edge of amorphous InGaZnO₄", "methods_and_checks": ["Plane-wave PAW DFT, with waves that fade out about a cutoff of 510 eV and end at 561, the one k-point (¼, ¼, ¼) and 0.01 eV of Gaussian smearing. The meta-GGA r²SCAN and the screened hybrid HSE06 each relaxed all the atoms, at a fixed lattice. Each cell is a periodic stack of 200 to 350 atoms or so, and a charge's images are corrected for in a model of layered dielectrics. Each charge has the lowest form that a search found near that site with the charge kept at the defect. Where a level lies outside the stack's gap, one of its charges is only metastable, and may lie several eV over a form that gives its carrier to the bands. A layer's band edges are calculated apart, in the same functional on a k-mesh, and lined up by the potential at its inner atoms. They are the bulk material's, and lack a thin layer's confinement, though a monolayer's are those of the lone sheet. A crystal's have r²SCAN's shift from spin–orbit coupling, which nothing else has, and a glass's lie in the tails of its bands. Against 10 measured levels of dangling bonds at Si and SiC under SiO₂, HSE06 was 0.58 eV off on average (28% of the gap). That failed our check, as it did no better between like cases than predicting no change. On Si its +1/0 levels were on average 0.31 eV too low (28%), and its 0/−1 levels 0.13 eV too high (12%). On SiC those of a C adatom over a second-layer C, which may not be the measured centre, were 2.01 eV too high (62%). Against 46 measured levels of main-group defects in bulk crystals, placed in the middle of such stacks' channels, HSE06 gave a value for 43, and was 0.13 eV off on average (7% of the gap). That missed our marks, but beat predicting no change between like cases. Against 24 measured levels of transition metals placed likewise, HSE06 was 0.18 eV off on average (13% of the gap). That passed our check. Against 9 measured levels in insulators, which are less surely assigned, HSE06 gave a value for 7, and was 0.54 eV off on average (8% of the insulator's calculated gap), mostly too low. That missed our marks, but beat predicting no change between like cases. Against 36 measured valence offsets at insulators, HSE06 was 0.73 eV off on average (36% of their size), mostly too low. That missed our marks, but beat predicting no change between like cases. HSE06's isotropic hyperfine couplings were a median of 22% from 9 measured ones. That missed our marks, but beat predicting no change between like cases."], "members": [{"member": "5.2 Å into the amorphous Al₂O₃ from interface 2, amorphous InGaZnO₄ over amorphous Al₂O₃ (at O234, which was bonded to three Al)", "note": "In r²SCAN charge +4 lies 0.19 eV lower, by its relaxation alone, once the defect has moved to a site nearby, which isn't counted here. In HSE06 these atoms have left their sites in the clean stack, by up to 2.0 Å: in charge +5, O233; in charge +4, N271, O233, O236 and O270; in charge +3, N271; in charge +2 and +1, O236. The energies and levels of such a charge include that rearrangement. In HSE06's charge +5, +4 and +3 the stack has rebonded well beyond the defect, and an atom over 5 Å away has moved by over 1 Å. Its energy and levels include that rearrangement. In HSE06's charge +5, +4, +3, +2 and +1 the atoms that have moved or rebonded reach nearly or right across the cell, so that form may need its own periodic images. In HSE06 the far atoms' potential fits the model of charge +5 and +4 poorly, so its correction is less sure.", "HSE06": 2.07, "HISS": 2.44, "r²SCAN": 0.96}, {"member": "2.9 Å into the amorphous Al₂O₃ from interface 2, amorphous InGaZnO₄ over amorphous Al₂O₃ (at O124, which was bonded to three Al)", "note": "In HSE06 these two charges are never the lowest together. In HSE06 these atoms have left their sites in the clean stack, by up to 2.7 Å: in charge +5 and +4, N271, Zn46 and O252; in charge +3 and +2, N271 and Zn46. The energies and levels of such a charge include that rearrangement. In HSE06's charge +4 the stack has rebonded well beyond the defect, and an atom over 5 Å away has moved by over 1 Å. Its energy and levels include that rearrangement. In HSE06's charge +5, +4, +3 and +2 the atoms that have moved or rebonded reach nearly or right across the cell, so that form may need its own periodic images. In HSE06 the far atoms' potential fits the model of charge +5, +4 and +2 poorly, so its correction is less sure.", "HSE06": 2.06, "HISS": 2.57, "TASK": 1.04}, {"member": "2.6 Å into the amorphous Al₂O₃ from interface 2, amorphous InGaZnO₄ over amorphous Al₂O₃ (at O73, which was bonded to two Al)", "note": "In HSE06 these atoms have left their sites in the clean stack, by up to 1.7 Å: in charge +5, Zn46, O135 and Al160; in charge +4, Zn46 and Al160. The energies and levels of such a charge include that rearrangement. In HSE06's charge +5 and +4 the stack has rebonded well beyond the defect, and an atom over 5 Å away has moved by over 1 Å. Its energy and levels include that rearrangement. In a cell of twice the area, charge +3 and +2 relaxed to other bonds, which is part of its change there. In HSE06's charge +4 the atoms that have moved or rebonded reach nearly or right across the cell, so that form may need its own periodic images. A cell of twice the area gave no check of it. In HSE06 the far atoms' potential fits the model of charge +5 and +4 poorly, so its correction is less sure.", "HSE06": 1.95, "HISS": 2.35, "TASK": 0.92, "r²SCAN": 0.92}, {"member": "1.4 Å into the amorphous Al₂O₃ from interface 2, amorphous InGaZnO₄ over amorphous Al₂O₃ (at O194, which was bonded to three Al)", "note": "In HSE06 these two charges are never the lowest together. In HSE06 these atoms have left their sites in the clean stack, by up to 2.5 Å: in charge +5 and +4, N271, Zn46 and Al181; in charge +3, N271. The energies and levels of such a charge include that rearrangement. In HSE06's charge +5 and +3 the stack has rebonded well beyond the defect, and an atom over 5 Å away has moved by over 1 Å. Its energy and levels include that rearrangement. In HSE06's charge +5, +4, +3 and +2 the atoms that have moved or rebonded reach nearly or right across the cell, so that form may need its own periodic images. In HSE06 the far atoms' potential fits the model of charge +5 and +4 poorly, so its correction is less sure.", "HSE06": 0.82, "HISS": 1.04, "TASK": -0.45, "r²SCAN": -0.22}, {"member": "0.4 Å into the amorphous Al₂O₃ from interface 2, amorphous InGaZnO₄ over amorphous Al₂O₃ (at O214, which was bonded to two Al and two In)", "note": "In HSE06 these two charges are never the lowest together. In HSE06 these atoms have left their sites in the clean stack, by up to 1.6 Å: in charge +5, +4 and +3, O93 and Al177; in charge +2, O93; in charge +1, Al148. The energies and levels of such a charge include that rearrangement. In charge +3 the atoms ended in different forms in HSE06 and r²SCAN, so part of their difference is one of structure. A cell of twice the area moves HSE06's energy of charge +3 by -0.24 eV, so the values aren't converged to better than that. In a cell of twice the area, charge +3 relaxed to other bonds, which is part of its change there.", "HSE06": 2.01, "HISS": 2.46, "TASK": 1.16, "r²SCAN": 0.89}, {"member": "0.6 Å into the amorphous InGaZnO₄ from interface 2, amorphous InGaZnO₄ over amorphous Al₂O₃ (at O135, which was bonded to one Al, one Ga and one In)", "note": "In HSE06 these atoms have left their sites in the clean stack, by up to 2.4 Å: in charge +5 and +4, N271 and O236; in charge +3 and +2, N271. The energies and levels of such a charge include that rearrangement. In HSE06's charge +5 and +4 the stack has rebonded well beyond the defect, and an atom over 5 Å away has moved by over 1 Å. Its energy and levels include that rearrangement. In a cell of twice the area, charge +1 relaxed to other bonds, which is part of its change there. In HSE06's charge +5, +4, +3 and +2 the atoms that have moved or rebonded reach nearly or right across the cell, so that form may need its own periodic images. In HSE06 the far atoms' potential fits the model of charge +5 and +4 poorly, so its correction is less sure.", "HSE06": 2.06, "HISS": 2.48, "TASK": 0.85, "r²SCAN": 0.96}, {"member": "1.8 Å into the amorphous InGaZnO₄ from interface 2, amorphous InGaZnO₄ over amorphous Al₂O₃ (at O109, which was bonded to two In and two Zn)", "note": "In HSE06 these two charges are never the lowest together. In HSE06 these atoms have left their sites in the clean stack, by up to 2.6 Å: in charge +5, +4 and +3, In35, O224 and O258; in charge +2, In35. The energies and levels of such a charge include that rearrangement. In charge +4 the atoms ended in different forms in HSE06 and r²SCAN, so part of their difference is one of structure. In HSE06's charge +5, +4 and +3 the stack has rebonded well beyond the defect, and an atom over 5 Å away has moved by over 1 Å. Its energy and levels include that rearrangement. In a cell of twice the area, charge +2 relaxed to other bonds, which is part of its change there. In HSE06's charge +5, +4 and +3 the atoms that have moved or rebonded reach nearly or right across the cell, so that form may need its own periodic images. A cell of twice the area gave no check of it. In HSE06 the far atoms' potential fits the model of charge +5 and +3 poorly, so its correction is less sure.", "HSE06": 1.54, "HISS": 1.89, "TASK": 0.36, "r²SCAN": 0.48}, {"member": "2.7 Å into the amorphous InGaZnO₄ from interface 2, amorphous InGaZnO₄ over amorphous Al₂O₃ (at O76, which was bonded to two In, one Ga and one Zn)", "note": "In HSE06 these two charges are never the lowest together. In HSE06 these atoms have left their sites in the clean stack, by up to 2.6 Å: in charge +5, +4 and +3, In24, Zn45, Zn48, O93 and O128; in charge +2, Zn45, Zn48, O93 and O128; in charge +1, O93 and O128; in charge −1, O93. The energies and levels of such a charge include that rearrangement. In charge +3 the atoms ended in different forms in HSE06 and r²SCAN, so part of their difference is one of structure. In HSE06's charge +5, +4, +3, +2 and +1 the stack has rebonded well beyond the defect, and an atom over 5 Å away has moved by over 1 Å. Its energy and levels include that rearrangement. A cell of twice the area moves HSE06's energy of charge +2 by +0.26 eV, so the values aren't converged to better than that. In HSE06's charge +5, +4 and +3 the atoms that have moved or rebonded reach nearly or right across the cell, so that form may need its own periodic images. In HSE06 the far atoms' potential fits the model of charge +5, +4 and +3 poorly, so its correction is less sure. ", "HSE06": 2.69, "TASK": 1.11}, {"member": "3.9 Å into the amorphous InGaZnO₄ from interface 2, amorphous InGaZnO₄ over amorphous Al₂O₃ (at O238, which was bonded to three Ga and one Zn)", "note": "In HSE06 these two charges are never the lowest together. In HSE06 these atoms have left their sites in the clean stack, by up to 3.1 Å: in charge +5, +4 and +3, N271, Zn58 and O243; in charge +2, Zn58, O65, O131 and O243; in charge +1, Zn58 and O243. The energies and levels of such a charge include that rearrangement. In charge +4 the atoms ended in different forms in HSE06 and r²SCAN, so part of their difference is one of structure. In HSE06's charge +5 and +4 the stack has rebonded well beyond the defect, and an atom over 5 Å away has moved by over 1 Å. Its energy and levels include that rearrangement. In HSE06's charge +5, +4, +3, +2 and +1 the atoms that have moved or rebonded reach nearly or right across the cell, so that form may need its own periodic images. In HSE06 the far atoms' potential fits the model of charge +5, +4 and +3 poorly, so its correction is less sure.", "HSE06": 2.48, "HISS": 2.85, "TASK": 1.55, "r²SCAN": 1.43}, {"member": "6.6 Å into the amorphous InGaZnO₄ from interface 2, amorphous InGaZnO₄ over amorphous Al₂O₃ (at O95, which was bonded to two Ga, one In and one Zn)", "note": "In HSE06 these two charges are never the lowest together. In HSE06 charge +2 lies 0.36 eV lower, by its relaxation alone, once the defect has moved to a site nearby, which isn't counted here. In HSE06 these atoms have left their sites in the clean stack, by up to 2.7 Å: in charge +5 and +4, N271, Zn60, O75, O140 and O243; in charge +3, N271 and O140; in charge +2, N271; in charge +1, N271 and Zn60; in charge −1, Zn60. The energies and levels of such a charge include that rearrangement. In charge +5 and +1 the atoms ended in different forms in HSE06 and r²SCAN, so part of their difference is one of structure. In HSE06's charge +5, +4 and −1 the stack has rebonded well beyond the defect, and an atom over 5 Å away has moved by over 1 Å. Its energy and levels include that rearrangement. A cell of twice the area moves HSE06's energy of charge +3 by -0.51 eV, so the values aren't converged to better than that. In a cell of twice the area, charge +3 relaxed to other bonds, which is part of its change there. In HSE06's charge +5 and +4 the atoms that have moved or rebonded reach nearly or right across the cell, so that form may need its own periodic images. In HSE06 the far atoms' potential fits the model of charge +5, +4 and +3 poorly, so its correction is less sure.", "HSE06": 1.75, "HISS": 2.35, "TASK": 0.27, "r²SCAN": 0.63}]}, {"quantity": "the level 0/−1, in eV over the valence edge of amorphous InGaZnO₄", "methods_and_checks": ["Plane-wave PAW DFT, with waves that fade out about a cutoff of 510 eV and end at 561, the one k-point (¼, ¼, ¼) and 0.01 eV of Gaussian smearing. The meta-GGA r²SCAN and the screened hybrid HSE06 each relaxed all the atoms, at a fixed lattice. Each cell is a periodic stack of 200 to 350 atoms or so, and a charge's images are corrected for in a model of layered dielectrics. Each charge has the lowest form that a search found near that site with the charge kept at the defect. Where a level lies outside the stack's gap, one of its charges is only metastable, and may lie several eV over a form that gives its carrier to the bands. A layer's band edges are calculated apart, in the same functional on a k-mesh, and lined up by the potential at its inner atoms. They are the bulk material's, and lack a thin layer's confinement, though a monolayer's are those of the lone sheet. A crystal's have r²SCAN's shift from spin–orbit coupling, which nothing else has, and a glass's lie in the tails of its bands. Against 10 measured levels of dangling bonds at Si and SiC under SiO₂, HSE06 was 0.58 eV off on average (28% of the gap). That failed our check, as it did no better between like cases than predicting no change. On Si its +1/0 levels were on average 0.31 eV too low (28%), and its 0/−1 levels 0.13 eV too high (12%). On SiC those of a C adatom over a second-layer C, which may not be the measured centre, were 2.01 eV too high (62%). Against 46 measured levels of main-group defects in bulk crystals, placed in the middle of such stacks' channels, HSE06 gave a value for 43, and was 0.13 eV off on average (7% of the gap). That missed our marks, but beat predicting no change between like cases. Against 24 measured levels of transition metals placed likewise, HSE06 was 0.18 eV off on average (13% of the gap). That passed our check. Against 9 measured levels in insulators, which are less surely assigned, HSE06 gave a value for 7, and was 0.54 eV off on average (8% of the insulator's calculated gap), mostly too low. That missed our marks, but beat predicting no change between like cases. Against 36 measured valence offsets at insulators, HSE06 was 0.73 eV off on average (36% of their size), mostly too low. That missed our marks, but beat predicting no change between like cases. HSE06's isotropic hyperfine couplings were a median of 22% from 9 measured ones. That missed our marks, but beat predicting no change between like cases."], "members": [{"member": "5.2 Å into the amorphous Al₂O₃ from interface 2, amorphous InGaZnO₄ over amorphous Al₂O₃ (at O234, which was bonded to three Al)", "note": "In r²SCAN charge +4 lies 0.19 eV lower, by its relaxation alone, once the defect has moved to a site nearby, which isn't counted here. In HSE06 these atoms have left their sites in the clean stack, by up to 2.0 Å: in charge +5, O233; in charge +4, N271, O233, O236 and O270; in charge +3, N271; in charge +2 and +1, O236. The energies and levels of such a charge include that rearrangement. In HSE06's charge +5, +4 and +3 the stack has rebonded well beyond the defect, and an atom over 5 Å away has moved by over 1 Å. Its energy and levels include that rearrangement. In HSE06's charge +5, +4, +3, +2 and +1 the atoms that have moved or rebonded reach nearly or right across the cell, so that form may need its own periodic images. In HSE06 the far atoms' potential fits the model of charge +5 and +4 poorly, so its correction is less sure.", "HSE06": 2.63, "TASK": 1.74, "r²SCAN": 1.85}, {"member": "2.9 Å into the amorphous Al₂O₃ from interface 2, amorphous InGaZnO₄ over amorphous Al₂O₃ (at O124, which was bonded to three Al)", "note": "In HSE06 these atoms have left their sites in the clean stack, by up to 2.7 Å: in charge +5 and +4, N271, Zn46 and O252; in charge +3 and +2, N271 and Zn46. The energies and levels of such a charge include that rearrangement. In HSE06's charge +4 the stack has rebonded well beyond the defect, and an atom over 5 Å away has moved by over 1 Å. Its energy and levels include that rearrangement. In HSE06's charge +5, +4, +3 and +2 the atoms that have moved or rebonded reach nearly or right across the cell, so that form may need its own periodic images. In HSE06 the far atoms' potential fits the model of charge +5, +4 and +2 poorly, so its correction is less sure.", "HSE06": 2.37, "HISS": 3.03, "TASK": 1.52}, {"member": "2.6 Å into the amorphous Al₂O₃ from interface 2, amorphous InGaZnO₄ over amorphous Al₂O₃ (at O73, which was bonded to two Al)", "note": "In HSE06 these atoms have left their sites in the clean stack, by up to 1.7 Å: in charge +5, Zn46, O135 and Al160; in charge +4, Zn46 and Al160. The energies and levels of such a charge include that rearrangement. In HSE06's charge +5 and +4 the stack has rebonded well beyond the defect, and an atom over 5 Å away has moved by over 1 Å. Its energy and levels include that rearrangement. In a cell of twice the area, charge +3 and +2 relaxed to other bonds, which is part of its change there. In HSE06's charge +4 the atoms that have moved or rebonded reach nearly or right across the cell, so that form may need its own periodic images. A cell of twice the area gave no check of it. In HSE06 the far atoms' potential fits the model of charge +5 and +4 poorly, so its correction is less sure.", "HSE06": 2.67, "HISS": 3.37, "TASK": 1.78, "r²SCAN": 1.84}, {"member": "1.4 Å into the amorphous Al₂O₃ from interface 2, amorphous InGaZnO₄ over amorphous Al₂O₃ (at O194, which was bonded to three Al)", "note": "In HSE06 these atoms have left their sites in the clean stack, by up to 2.5 Å: in charge +5 and +4, N271, Zn46 and Al181; in charge +3, N271. The energies and levels of such a charge include that rearrangement. In HSE06's charge +5 and +3 the stack has rebonded well beyond the defect, and an atom over 5 Å away has moved by over 1 Å. Its energy and levels include that rearrangement. In HSE06's charge +5, +4, +3 and +2 the atoms that have moved or rebonded reach nearly or right across the cell, so that form may need its own periodic images. In HSE06 the far atoms' potential fits the model of charge +5 and +4 poorly, so its correction is less sure.", "HSE06": 2.18, "HISS": 2.9, "TASK": 1.27, "r²SCAN": 1.35}, {"member": "0.4 Å into the amorphous Al₂O₃ from interface 2, amorphous InGaZnO₄ over amorphous Al₂O₃ (at O214, which was bonded to two Al and two In)", "note": "In HSE06 these two charges are never the lowest together. In HSE06 these atoms have left their sites in the clean stack, by up to 1.6 Å: in charge +5, +4 and +3, O93 and Al177; in charge +2, O93; in charge +1, Al148. The energies and levels of such a charge include that rearrangement. In charge +3 the atoms ended in different forms in HSE06 and r²SCAN, so part of their difference is one of structure. A cell of twice the area moves HSE06's energy of charge +3 by -0.24 eV, so the values aren't converged to better than that. In a cell of twice the area, charge +3 relaxed to other bonds, which is part of its change there.", "HSE06": 1.73, "HISS": 2.34, "TASK": 0.93, "r²SCAN": 0.97}, {"member": "0.6 Å into the amorphous InGaZnO₄ from interface 2, amorphous InGaZnO₄ over amorphous Al₂O₃ (at O135, which was bonded to one Al, one Ga and one In)", "note": "In HSE06 these atoms have left their sites in the clean stack, by up to 2.4 Å: in charge +5 and +4, N271 and O236; in charge +3 and +2, N271. The energies and levels of such a charge include that rearrangement. In HSE06's charge +5 and +4 the stack has rebonded well beyond the defect, and an atom over 5 Å away has moved by over 1 Å. Its energy and levels include that rearrangement. In a cell of twice the area, charge +1 relaxed to other bonds, which is part of its change there. In HSE06's charge +5, +4, +3 and +2 the atoms that have moved or rebonded reach nearly or right across the cell, so that form may need its own periodic images. In HSE06 the far atoms' potential fits the model of charge +5 and +4 poorly, so its correction is less sure.", "HSE06": 2.33, "HISS": 2.97, "TASK": 1.69, "r²SCAN": 1.6}, {"member": "1.8 Å into the amorphous InGaZnO₄ from interface 2, amorphous InGaZnO₄ over amorphous Al₂O₃ (at O109, which was bonded to two In and two Zn)", "note": "In HSE06 these two charges are never the lowest together. In HSE06 these atoms have left their sites in the clean stack, by up to 2.6 Å: in charge +5, +4 and +3, In35, O224 and O258; in charge +2, In35. The energies and levels of such a charge include that rearrangement. In charge +4 the atoms ended in different forms in HSE06 and r²SCAN, so part of their difference is one of structure. In HSE06's charge +5, +4 and +3 the stack has rebonded well beyond the defect, and an atom over 5 Å away has moved by over 1 Å. Its energy and levels include that rearrangement. In a cell of twice the area, charge +2 relaxed to other bonds, which is part of its change there. In HSE06's charge +5, +4 and +3 the atoms that have moved or rebonded reach nearly or right across the cell, so that form may need its own periodic images. A cell of twice the area gave no check of it. In HSE06 the far atoms' potential fits the model of charge +5 and +3 poorly, so its correction is less sure.", "HSE06": 1.64, "HISS": 2.3, "TASK": 0.83, "r²SCAN": 0.86}, {"member": "2.7 Å into the amorphous InGaZnO₄ from interface 2, amorphous InGaZnO₄ over amorphous Al₂O₃ (at O76, which was bonded to two In, one Ga and one Zn)", "note": "In HSE06 these two charges are never the lowest together. In HSE06 these atoms have left their sites in the clean stack, by up to 2.6 Å: in charge +5, +4 and +3, In24, Zn45, Zn48, O93 and O128; in charge +2, Zn45, Zn48, O93 and O128; in charge +1, O93 and O128; in charge −1, O93. The energies and levels of such a charge include that rearrangement. In charge +3 the atoms ended in different forms in HSE06 and r²SCAN, so part of their difference is one of structure. In HSE06's charge +5, +4, +3, +2 and +1 the stack has rebonded well beyond the defect, and an atom over 5 Å away has moved by over 1 Å. Its energy and levels include that rearrangement. A cell of twice the area moves HSE06's energy of charge +2 by +0.26 eV, so the values aren't converged to better than that. In HSE06's charge +5, +4 and +3 the atoms that have moved or rebonded reach nearly or right across the cell, so that form may need its own periodic images. In HSE06 the far atoms' potential fits the model of charge +5, +4 and +3 poorly, so its correction is less sure. ", "HSE06": 1.29, "HISS": 1.89, "TASK": 0.61, "r²SCAN": 0.56}, {"member": "3.9 Å into the amorphous InGaZnO₄ from interface 2, amorphous InGaZnO₄ over amorphous Al₂O₃ (at O238, which was bonded to three Ga and one Zn)", "note": "In HSE06 these two charges are never the lowest together. In HSE06 these atoms have left their sites in the clean stack, by up to 3.1 Å: in charge +5, +4 and +3, N271, Zn58 and O243; in charge +2, Zn58, O65, O131 and O243; in charge +1, Zn58 and O243. The energies and levels of such a charge include that rearrangement. In charge +4 the atoms ended in different forms in HSE06 and r²SCAN, so part of their difference is one of structure. In HSE06's charge +5 and +4 the stack has rebonded well beyond the defect, and an atom over 5 Å away has moved by over 1 Å. Its energy and levels include that rearrangement. In HSE06's charge +5, +4, +3, +2 and +1 the atoms that have moved or rebonded reach nearly or right across the cell, so that form may need its own periodic images. In HSE06 the far atoms' potential fits the model of charge +5, +4 and +3 poorly, so its correction is less sure.", "HSE06": 1.18, "HISS": 1.6, "TASK": 0.53, "r²SCAN": 0.49}, {"member": "6.6 Å into the amorphous InGaZnO₄ from interface 2, amorphous InGaZnO₄ over amorphous Al₂O₃ (at O95, which was bonded to two Ga, one In and one Zn)", "note": "In HSE06 these two charges are never the lowest together. In HSE06 charge +2 lies 0.36 eV lower, by its relaxation alone, once the defect has moved to a site nearby, which isn't counted here. In HSE06 these atoms have left their sites in the clean stack, by up to 2.7 Å: in charge +5 and +4, N271, Zn60, O75, O140 and O243; in charge +3, N271 and O140; in charge +2, N271; in charge +1, N271 and Zn60; in charge −1, Zn60. The energies and levels of such a charge include that rearrangement. In charge +5 and +1 the atoms ended in different forms in HSE06 and r²SCAN, so part of their difference is one of structure. In HSE06's charge +5, +4 and −1 the stack has rebonded well beyond the defect, and an atom over 5 Å away has moved by over 1 Å. Its energy and levels include that rearrangement. A cell of twice the area moves HSE06's energy of charge +3 by -0.51 eV, so the values aren't converged to better than that. In a cell of twice the area, charge +3 relaxed to other bonds, which is part of its change there. In HSE06's charge +5 and +4 the atoms that have moved or rebonded reach nearly or right across the cell, so that form may need its own periodic images. In HSE06 the far atoms' potential fits the model of charge +5, +4 and +3 poorly, so its correction is less sure.", "HSE06": 1.09, "HISS": 1.39, "TASK": 0.59, "r²SCAN": 0.42}]}, {"quantity": "the formation energy of charge +5, in eV, with atoms exchanged with their elements and the Fermi level at the valence edge of amorphous InGaZnO₄"}, {"quantity": "the formation energy of charge +4, in eV, with atoms exchanged with their elements and the Fermi level at the valence edge of amorphous InGaZnO₄"}, {"quantity": "the formation energy of charge +3, in eV, with atoms exchanged with their elements and the Fermi level at the valence edge of amorphous InGaZnO₄"}, {"quantity": "the formation energy of charge +2, in eV, with atoms exchanged with their elements and the Fermi level at the valence edge of amorphous InGaZnO₄"}, {"quantity": "the formation energy of charge +1, in eV, with atoms exchanged with their elements and the Fermi level at the valence edge of amorphous InGaZnO₄"}, {"quantity": "the formation energy of charge 0, in eV, with atoms exchanged with their elements"}, {"quantity": "the formation energy of charge −1, in eV, with atoms exchanged with their elements and the Fermi level at the valence edge of amorphous InGaZnO₄"}, {"quantity": "the level +2/0, in eV over the valence edge of amorphous InGaZnO₄", "methods_and_checks": ["Plane-wave PAW DFT, with waves that fade out about a cutoff of 510 eV and end at 561, the one k-point (¼, ¼, ¼) and 0.01 eV of Gaussian smearing. The meta-GGA r²SCAN and the screened hybrid HSE06 each relaxed all the atoms, at a fixed lattice. Each cell is a periodic stack of 200 to 350 atoms or so, and a charge's images are corrected for in a model of layered dielectrics. Each charge has the lowest form that a search found near that site with the charge kept at the defect. Where a level lies outside the stack's gap, one of its charges is only metastable, and may lie several eV over a form that gives its carrier to the bands. A layer's band edges are calculated apart, in the same functional on a k-mesh, and lined up by the potential at its inner atoms. They are the bulk material's, and lack a thin layer's confinement, though a monolayer's are those of the lone sheet. A crystal's have r²SCAN's shift from spin–orbit coupling, which nothing else has, and a glass's lie in the tails of its bands. Against 10 measured levels of dangling bonds at Si and SiC under SiO₂, HSE06 was 0.58 eV off on average (28% of the gap). That failed our check, as it did no better between like cases than predicting no change. On Si its +1/0 levels were on average 0.31 eV too low (28%), and its 0/−1 levels 0.13 eV too high (12%). On SiC those of a C adatom over a second-layer C, which may not be the measured centre, were 2.01 eV too high (62%). Against 46 measured levels of main-group defects in bulk crystals, placed in the middle of such stacks' channels, HSE06 gave a value for 43, and was 0.13 eV off on average (7% of the gap). That missed our marks, but beat predicting no change between like cases. Against 24 measured levels of transition metals placed likewise, HSE06 was 0.18 eV off on average (13% of the gap). That passed our check. Against 9 measured levels in insulators, which are less surely assigned, HSE06 gave a value for 7, and was 0.54 eV off on average (8% of the insulator's calculated gap), mostly too low. That missed our marks, but beat predicting no change between like cases. Against 36 measured valence offsets at insulators, HSE06 was 0.73 eV off on average (36% of their size), mostly too low. That missed our marks, but beat predicting no change between like cases. HSE06's isotropic hyperfine couplings were a median of 22% from 9 measured ones. That missed our marks, but beat predicting no change between like cases."], "members": [{"member": "2.9 Å into the amorphous Al₂O₃ from interface 2, amorphous InGaZnO₄ over amorphous Al₂O₃ (at O124, which was bonded to three Al)", "note": "In HSE06 these atoms have left their sites in the clean stack, by up to 2.7 Å: in charge +5 and +4, N271, Zn46 and O252; in charge +3 and +2, N271 and Zn46. The energies and levels of such a charge include that rearrangement. In HSE06's charge +4 the stack has rebonded well beyond the defect, and an atom over 5 Å away has moved by over 1 Å. Its energy and levels include that rearrangement. In HSE06's charge +5, +4, +3 and +2 the atoms that have moved or rebonded reach nearly or right across the cell, so that form may need its own periodic images. In HSE06 the far atoms' potential fits the model of charge +5, +4 and +2 poorly, so its correction is less sure.", "HSE06": 2.09, "HISS": 2.73, "TASK": 0.88, "r²SCAN": 1.09}, {"member": "0.4 Å into the amorphous Al₂O₃ from interface 2, amorphous InGaZnO₄ over amorphous Al₂O₃ (at O214, which was bonded to two Al and two In)", "note": "In HSE06 these atoms have left their sites in the clean stack, by up to 1.6 Å: in charge +5, +4 and +3, O93 and Al177; in charge +2, O93; in charge +1, Al148. The energies and levels of such a charge include that rearrangement. In charge +3 the atoms ended in different forms in HSE06 and r²SCAN, so part of their difference is one of structure. A cell of twice the area moves HSE06's energy of charge +3 by -0.24 eV, so the values aren't converged to better than that. In a cell of twice the area, charge +3 relaxed to other bonds, which is part of its change there.", "HSE06": 2.03, "HISS": 2.65, "TASK": 0.78, "r²SCAN": 0.96}], "agreement": {"margin": 0.05, "HISS against HSE06": {"on_each_member's_sign": {"agree": 2, "disagree": 0}, "on_each_pair's_order": {"agree": 1, "disagree": 0}, "mean_difference": 0.63, "mean_absolute_difference_as_percent_of_the_mean_size": 30.6, "mean_absolute_difference_in_changes_between_members_as_percent_of_their_mean_size": 33.3}, "TASK against HSE06": {"on_each_member's_sign": {"agree": 2, "disagree": 0}, "on_each_pair's_order": {"agree": 1, "disagree": 0}, "mean_difference": -1.23, "mean_absolute_difference_as_percent_of_the_mean_size": 59.7, "mean_absolute_difference_in_changes_between_members_as_percent_of_their_mean_size": 66.7}, "r²SCAN against HSE06": {"on_each_member's_sign": {"agree": 2, "disagree": 0}, "on_each_pair's_order": {"agree": 1, "disagree": 0}, "mean_difference": -1.03, "mean_absolute_difference_as_percent_of_the_mean_size": 50.2, "mean_absolute_difference_in_changes_between_members_as_percent_of_their_mean_size": 116.7}}}, {"quantity": "the level +2/−1, in eV over the valence edge of amorphous InGaZnO₄", "methods_and_checks": ["Plane-wave PAW DFT, with waves that fade out about a cutoff of 510 eV and end at 561, the one k-point (¼, ¼, ¼) and 0.01 eV of Gaussian smearing. The meta-GGA r²SCAN and the screened hybrid HSE06 each relaxed all the atoms, at a fixed lattice. Each cell is a periodic stack of 200 to 350 atoms or so, and a charge's images are corrected for in a model of layered dielectrics. Each charge has the lowest form that a search found near that site with the charge kept at the defect. Where a level lies outside the stack's gap, one of its charges is only metastable, and may lie several eV over a form that gives its carrier to the bands. A layer's band edges are calculated apart, in the same functional on a k-mesh, and lined up by the potential at its inner atoms. They are the bulk material's, and lack a thin layer's confinement, though a monolayer's are those of the lone sheet. A crystal's have r²SCAN's shift from spin–orbit coupling, which nothing else has, and a glass's lie in the tails of its bands. Against 10 measured levels of dangling bonds at Si and SiC under SiO₂, HSE06 was 0.58 eV off on average (28% of the gap). That failed our check, as it did no better between like cases than predicting no change. On Si its +1/0 levels were on average 0.31 eV too low (28%), and its 0/−1 levels 0.13 eV too high (12%). On SiC those of a C adatom over a second-layer C, which may not be the measured centre, were 2.01 eV too high (62%). Against 46 measured levels of main-group defects in bulk crystals, placed in the middle of such stacks' channels, HSE06 gave a value for 43, and was 0.13 eV off on average (7% of the gap). That missed our marks, but beat predicting no change between like cases. Against 24 measured levels of transition metals placed likewise, HSE06 was 0.18 eV off on average (13% of the gap). That passed our check. Against 9 measured levels in insulators, which are less surely assigned, HSE06 gave a value for 7, and was 0.54 eV off on average (8% of the insulator's calculated gap), mostly too low. That missed our marks, but beat predicting no change between like cases. Against 36 measured valence offsets at insulators, HSE06 was 0.73 eV off on average (36% of their size), mostly too low. That missed our marks, but beat predicting no change between like cases. HSE06's isotropic hyperfine couplings were a median of 22% from 9 measured ones. That missed our marks, but beat predicting no change between like cases."], "members": [{"member": "0.4 Å into the amorphous Al₂O₃ from interface 2, amorphous InGaZnO₄ over amorphous Al₂O₃ (at O214, which was bonded to two Al and two In)", "note": "In HSE06 these atoms have left their sites in the clean stack, by up to 1.6 Å: in charge +5, +4 and +3, O93 and Al177; in charge +2, O93; in charge +1, Al148. The energies and levels of such a charge include that rearrangement. In charge +3 the atoms ended in different forms in HSE06 and r²SCAN, so part of their difference is one of structure. A cell of twice the area moves HSE06's energy of charge +3 by -0.24 eV, so the values aren't converged to better than that. In a cell of twice the area, charge +3 relaxed to other bonds, which is part of its change there.", "HSE06": 1.93, "HISS": 2.55, "TASK": 0.83, "r²SCAN": 0.96}, {"member": "2.7 Å into the amorphous InGaZnO₄ from interface 2, amorphous InGaZnO₄ over amorphous Al₂O₃ (at O76, which was bonded to two In, one Ga and one Zn)", "note": "In HSE06 these atoms have left their sites in the clean stack, by up to 2.6 Å: in charge +5, +4 and +3, In24, Zn45, Zn48, O93 and O128; in charge +2, Zn45, Zn48, O93 and O128; in charge +1, O93 and O128; in charge −1, O93. The energies and levels of such a charge include that rearrangement. In charge +3 the atoms ended in different forms in HSE06 and r²SCAN, so part of their difference is one of structure. In HSE06's charge +5, +4, +3, +2 and +1 the stack has rebonded well beyond the defect, and an atom over 5 Å away has moved by over 1 Å. Its energy and levels include that rearrangement. A cell of twice the area moves HSE06's energy of charge +2 by +0.26 eV, so the values aren't converged to better than that. In HSE06's charge +5, +4 and +3 the atoms that have moved or rebonded reach nearly or right across the cell, so that form may need its own periodic images. In HSE06 the far atoms' potential fits the model of charge +5, +4 and +3 poorly, so its correction is less sure. ", "HSE06": 1.98, "HISS": 2.55}, {"member": "3.9 Å into the amorphous InGaZnO₄ from interface 2, amorphous InGaZnO₄ over amorphous Al₂O₃ (at O238, which was bonded to three Ga and one Zn)", "note": "In HSE06 these atoms have left their sites in the clean stack, by up to 3.1 Å: in charge +5, +4 and +3, N271, Zn58 and O243; in charge +2, Zn58, O65, O131 and O243; in charge +1, Zn58 and O243. The energies and levels of such a charge include that rearrangement. In charge +4 the atoms ended in different forms in HSE06 and r²SCAN, so part of their difference is one of structure. In HSE06's charge +5 and +4 the stack has rebonded well beyond the defect, and an atom over 5 Å away has moved by over 1 Å. Its energy and levels include that rearrangement. In HSE06's charge +5, +4, +3, +2 and +1 the atoms that have moved or rebonded reach nearly or right across the cell, so that form may need its own periodic images. In HSE06 the far atoms' potential fits the model of charge +5, +4 and +3 poorly, so its correction is less sure.", "HSE06": 1.89, "HISS": 2.38, "r²SCAN": 1.03}]}, {"quantity": "the level +4/−1, in eV over the valence edge of amorphous InGaZnO₄", "methods_and_checks": ["Plane-wave PAW DFT, with waves that fade out about a cutoff of 510 eV and end at 561, the one k-point (¼, ¼, ¼) and 0.01 eV of Gaussian smearing. The meta-GGA r²SCAN and the screened hybrid HSE06 each relaxed all the atoms, at a fixed lattice. Each cell is a periodic stack of 200 to 350 atoms or so, and a charge's images are corrected for in a model of layered dielectrics. Each charge has the lowest form that a search found near that site with the charge kept at the defect. Where a level lies outside the stack's gap, one of its charges is only metastable, and may lie several eV over a form that gives its carrier to the bands. A layer's band edges are calculated apart, in the same functional on a k-mesh, and lined up by the potential at its inner atoms. They are the bulk material's, and lack a thin layer's confinement, though a monolayer's are those of the lone sheet. A crystal's have r²SCAN's shift from spin–orbit coupling, which nothing else has, and a glass's lie in the tails of its bands. Against 10 measured levels of dangling bonds at Si and SiC under SiO₂, HSE06 was 0.58 eV off on average (28% of the gap). That failed our check, as it did no better between like cases than predicting no change. On Si its +1/0 levels were on average 0.31 eV too low (28%), and its 0/−1 levels 0.13 eV too high (12%). On SiC those of a C adatom over a second-layer C, which may not be the measured centre, were 2.01 eV too high (62%). Against 46 measured levels of main-group defects in bulk crystals, placed in the middle of such stacks' channels, HSE06 gave a value for 43, and was 0.13 eV off on average (7% of the gap). That missed our marks, but beat predicting no change between like cases. Against 24 measured levels of transition metals placed likewise, HSE06 was 0.18 eV off on average (13% of the gap). That passed our check. Against 9 measured levels in insulators, which are less surely assigned, HSE06 gave a value for 7, and was 0.54 eV off on average (8% of the insulator's calculated gap), mostly too low. That missed our marks, but beat predicting no change between like cases. Against 36 measured valence offsets at insulators, HSE06 was 0.73 eV off on average (36% of their size), mostly too low. That missed our marks, but beat predicting no change between like cases. HSE06's isotropic hyperfine couplings were a median of 22% from 9 measured ones. That missed our marks, but beat predicting no change between like cases."], "members": [{"member": "1.8 Å into the amorphous InGaZnO₄ from interface 2, amorphous InGaZnO₄ over amorphous Al₂O₃ (at O109, which was bonded to two In and two Zn)", "note": "In HSE06 these atoms have left their sites in the clean stack, by up to 2.6 Å: in charge +5, +4 and +3, In35, O224 and O258; in charge +2, In35. The energies and levels of such a charge include that rearrangement. In charge +4 the atoms ended in different forms in HSE06 and r²SCAN, so part of their difference is one of structure. In HSE06's charge +5, +4 and +3 the stack has rebonded well beyond the defect, and an atom over 5 Å away has moved by over 1 Å. Its energy and levels include that rearrangement. In a cell of twice the area, charge +2 relaxed to other bonds, which is part of its change there. In HSE06's charge +5, +4 and +3 the atoms that have moved or rebonded reach nearly or right across the cell, so that form may need its own periodic images. A cell of twice the area gave no check of it. In HSE06 the far atoms' potential fits the model of charge +5 and +3 poorly, so its correction is less sure.", "HSE06": 2.06, "HISS": 2.63, "TASK": 1.06, "r²SCAN": 1.02}, {"member": "6.6 Å into the amorphous InGaZnO₄ from interface 2, amorphous InGaZnO₄ over amorphous Al₂O₃ (at O95, which was bonded to two Ga, one In and one Zn)", "note": "In HSE06 charge +2 lies 0.36 eV lower, by its relaxation alone, once the defect has moved to a site nearby, which isn't counted here. In HSE06 these atoms have left their sites in the clean stack, by up to 2.7 Å: in charge +5 and +4, N271, Zn60, O75, O140 and O243; in charge +3, N271 and O140; in charge +2, N271; in charge +1, N271 and Zn60; in charge −1, Zn60. The energies and levels of such a charge include that rearrangement. In charge +5 and +1 the atoms ended in different forms in HSE06 and r²SCAN, so part of their difference is one of structure. In HSE06's charge +5, +4 and −1 the stack has rebonded well beyond the defect, and an atom over 5 Å away has moved by over 1 Å. Its energy and levels include that rearrangement. A cell of twice the area moves HSE06's energy of charge +3 by -0.51 eV, so the values aren't converged to better than that. In a cell of twice the area, charge +3 relaxed to other bonds, which is part of its change there. In HSE06's charge +5 and +4 the atoms that have moved or rebonded reach nearly or right across the cell, so that form may need its own periodic images. In HSE06 the far atoms' potential fits the model of charge +5, +4 and +3 poorly, so its correction is less sure.", "HSE06": 1.8, "TASK": 0.87, "r²SCAN": 0.88}]}]}